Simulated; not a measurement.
{"series": "A free film of tetragonal (P4₂/nmc) Hf0.5Zr0.5O2 with (110) faces, 6 layers of cations thick, at its crystal's own lattice, with both faces ended alike", "what_changes": "the ending", "about": "These values are gathered from the members' own records, and the series may have further members that aren't given here. A pair of members is compared in the methods that have both. The methods disagree on it if two put it in opposite orders, each by more than any stated margin, and it's otherwise too close to tell if one is within that margin. Signs are counted likewise. A percentage is null where the mean size is within the margin. Agreement between methods doesn't show that they're right.", "quantities": [{"quantity": "the film's gap, in eV", "methods_and_checks": [{"for": ["bare"], "about": "Single points, in VASP unless another code is named, on r²SCAN+rVV10 structures that the learned potential PET-MAD searched, at 0 K with static nuclei. One-shot HSE06 is HSE06's energy and levels on r²SCAN+rVV10's orbitals, without self-consistency. The crystals' ionisation energies in HSE06, one-shot or self-consistent, against 9 from photoemission on oxides and GaN: 7% off on average (our mark is 10%), and 3 are too large in size; the changes between them are 71% off (mark 50%), and 24 of 27 go the right way. This missed our marks. A search with twice the effort, from another seed, found a lower form, by over 0.02 J/m², in 0 of 40 bare films that keep their phase. The largest gain was 0.00 J/m², or 0% of their mean surface energy. The records give the forms so found, but a film with no such start may have missed as much. One-shot gaps are wider than self-consistent ones by 10% in TiO2, 32% in CeO2, and within 5% of them in our other compounds that had both."}, {"for": ["1 × (H2O taken up) on each face", "2 × (H2O taken up) on each face", "3 × (H2O taken up) on each face", "4 × (H2O taken up) on each face", "1 × (HF taken up) on each face", "2 × (HF taken up) on each face", "2 × (HCl taken up) on each face", "1 × (NH3 taken up) on each face", "2 × (NH3 taken up) on each face", "1 × (O replaced by NH) on each face", "2 × (O replaced by NH) on each face"], "about": "Single points, in VASP unless another code is named, on r²SCAN+rVV10 structures that the learned potential PET-MAD searched, at 0 K with static nuclei. One-shot HSE06 is HSE06's energy and levels on r²SCAN+rVV10's orbitals, without self-consistency. The crystals' ionisation energies in HSE06, one-shot or self-consistent, against 9 from photoemission on oxides and GaN: 7% off on average (our mark is 10%), and 3 are too large in size; the changes between them are 71% off (mark 50%), and 24 of 27 go the right way. This missed our marks. A search with twice the effort, from another seed, found a lower form, by over 0.02 J/m², in 3 of 34 films with an ending or moved ions that keep their phase. The largest gain was 0.09 J/m², or 8% of their mean surface energy. The records give the forms so found, but a film with no such start may have missed as much. With hydrogen on the faces, the levels depend on which of several nearly tied arrangements is lowest. In 33 of our first 94 watered films with several forms, those within 0.1 eV of each other differed by over 0.5 eV in the vacuum's step, and by up to 1.9 eV, or 30% of an ionisation energy. One-shot gaps are wider than self-consistent ones by 10% in TiO2, 32% in CeO2, and within 5% of them in our other compounds that had both."}, {"for": ["1 × (O replaced by 2 F) on each face", "2 × (O replaced by 2 F) on each face", "1 × (O replaced by 2 Cl) on each face", "1 × (3 O replaced by 2 N) on each face", "1 × (O added as a peroxide) on each face", "2 × (O added as a peroxide) on each face"], "about": "Single points, in VASP unless another code is named, on r²SCAN+rVV10 structures that the learned potential PET-MAD searched, at 0 K with static nuclei. One-shot HSE06 is HSE06's energy and levels on r²SCAN+rVV10's orbitals, without self-consistency. The crystals' ionisation energies in HSE06, one-shot or self-consistent, against 9 from photoemission on oxides and GaN: 7% off on average (our mark is 10%), and 3 are too large in size; the changes between them are 71% off (mark 50%), and 24 of 27 go the right way. This missed our marks. A search with twice the effort, from another seed, found a lower form, by over 0.02 J/m², in 3 of 34 films with an ending or moved ions that keep their phase. The largest gain was 0.09 J/m², or 8% of their mean surface energy. The records give the forms so found, but a film with no such start may have missed as much. One-shot gaps are wider than self-consistent ones by 10% in TiO2, 32% in CeO2, and within 5% of them in our other compounds that had both."}], "members": [{"member": "bare", "note": "A film that we count as having left this phase is 0.64 J/m² lower in r²SCAN+rVV10. Any faces with which it leaves its phase are passed over, so its faces needn't be those that it has at other thicknesses.", "r²SCAN+rVV10": 3.77, "one-shot HSE06": 5.01, "HSE06": 4.89}, {"member": "1 × (H2O taken up) on each face", "note": "A film that we count as having left this phase is 0.63 J/m² lower in r²SCAN+rVV10. Any faces with which it leaves its phase are passed over, so its faces needn't be those that it has at other thicknesses. The bare film that its change counts from is only metastable, 0.64 J/m² over one that has left the phase, in r²SCAN+rVV10.", "r²SCAN+rVV10": 4.16, "one-shot HSE06": 5.45, "HSE06": 5.3}, {"member": "2 × (H2O taken up) on each face", "note": "A film that we count as having left this phase is 0.02 J/m² lower in r²SCAN+rVV10. The bare film that its change counts from is only metastable, 0.64 J/m² over one that has left the phase, in r²SCAN+rVV10.", "r²SCAN+rVV10": 4.85, "one-shot HSE06": 6.12, "HSE06": 5.93}, {"member": "3 × (H2O taken up) on each face", "note": "The bare film that its change counts from is only metastable, 0.64 J/m² over one that has left the phase, in r²SCAN+rVV10. Some of its molecules are on no cation, and its levels depend on how those are turned, so they aren't compared."}, {"member": "4 × (H2O taken up) on each face", "note": "The bare film that its change counts from is only metastable, 0.64 J/m² over one that has left the phase, in r²SCAN+rVV10. Some of its molecules are on no cation, and its levels depend on how those are turned, so they aren't compared."}, {"member": "1 × (HF taken up) on each face", "note": "A film that we count as having left this phase is 0.65 J/m² lower in r²SCAN+rVV10. Any faces with which it leaves its phase are passed over, so its faces needn't be those that it has at other thicknesses. The bare film that its change counts from is only metastable, 0.64 J/m² over one that has left the phase, in r²SCAN+rVV10.", "r²SCAN+rVV10": 4.27, "one-shot HSE06": 5.56, "HSE06": 5.42}, {"member": "2 × (HF taken up) on each face", "note": "A film that we count as having left this phase is 0.10 J/m² lower in r²SCAN+rVV10. Any faces with which it leaves its phase are passed over, so its faces needn't be those that it has at other thicknesses. The bare film that its change counts from is only metastable, 0.64 J/m² over one that has left the phase, in r²SCAN+rVV10.", "r²SCAN+rVV10": 4.94, "one-shot HSE06": 6.21, "HSE06": 6.11}, {"member": "2 × (HCl taken up) on each face", "note": "A film that we count as having left this phase is 0.33 J/m² lower in r²SCAN+rVV10. Any faces with which it leaves its phase are passed over, so its faces needn't be those that it has at other thicknesses. The bare film that its change counts from is only metastable, 0.64 J/m² over one that has left the phase, in r²SCAN+rVV10.", "r²SCAN+rVV10": 3.98, "one-shot HSE06": 5.15, "HSE06": 4.98}, {"member": "1 × (NH3 taken up) on each face", "note": "A film that we count as having left this phase is 0.67 J/m² lower in r²SCAN+rVV10. Any faces with which it leaves its phase are passed over, so its faces needn't be those that it has at other thicknesses. The bare film that its change counts from is only metastable, 0.64 J/m² over one that has left the phase, in r²SCAN+rVV10.", "r²SCAN+rVV10": 4.14, "one-shot HSE06": 5.38, "HSE06": 5.26}, {"member": "2 × (NH3 taken up) on each face", "note": "A film that we count as having left this phase is 0.71 J/m² lower in r²SCAN+rVV10. The first empty level of the film lies so near the vacuum's that it may be a state of the vacuum. Any faces with which it leaves its phase are passed over, so its faces needn't be those that it has at other thicknesses. The bare film that its change counts from is only metastable, 0.64 J/m² over one that has left the phase, in r²SCAN+rVV10.", "r²SCAN+rVV10": 3.72, "one-shot HSE06": 4.39, "HSE06": 4.29}, {"member": "1 × (O replaced by 2 F) on each face", "note": "A film that we count as having left this phase is 0.67 J/m² lower in r²SCAN+rVV10. Any faces with which it leaves its phase are passed over, so its faces needn't be those that it has at other thicknesses. The bare film that its change counts from is only metastable, 0.64 J/m² over one that has left the phase, in r²SCAN+rVV10.", "r²SCAN+rVV10": 4.32, "one-shot HSE06": 5.58, "HSE06": 5.46}, {"member": "2 × (O replaced by 2 F) on each face", "note": "A film that we count as having left this phase is 0.22 J/m² lower in r²SCAN+rVV10. Any faces with which it leaves its phase are passed over, so its faces needn't be those that it has at other thicknesses. The bare film that its change counts from is only metastable, 0.64 J/m² over one that has left the phase, in r²SCAN+rVV10.", "r²SCAN+rVV10": 4.72, "one-shot HSE06": 6.0, "HSE06": 5.91}, {"member": "1 × (O replaced by 2 Cl) on each face", "note": "It has left its phase, as it was cut, and its middle fits the monoclinic (P2₁/c) crystal. The bare film that its change counts from is only metastable, 0.64 J/m² over one that has left the phase, in r²SCAN+rVV10."}, {"member": "1 × (O replaced by NH) on each face", "note": "A film that we count as having left this phase is 0.51 J/m² lower in r²SCAN+rVV10. Any faces with which it leaves its phase are passed over, so its faces needn't be those that it has at other thicknesses. The bare film that its change counts from is only metastable, 0.64 J/m² over one that has left the phase, in r²SCAN+rVV10.", "r²SCAN+rVV10": 3.11, "one-shot HSE06": 4.09, "HSE06": 4.0}, {"member": "2 × (O replaced by NH) on each face", "note": "A film that we count as having left this phase is 0.40 J/m² lower in r²SCAN+rVV10. Any faces with which it leaves its phase are passed over, so its faces needn't be those that it has at other thicknesses. The bare film that its change counts from is only metastable, 0.64 J/m² over one that has left the phase, in r²SCAN+rVV10.", "r²SCAN+rVV10": 3.29, "one-shot HSE06": 4.29, "HSE06": 4.21}, {"member": "1 × (3 O replaced by 2 N) on each face", "note": "A film that we count as having left this phase is 0.48 J/m² lower in r²SCAN+rVV10. Any faces with which it leaves its phase are passed over, so its faces needn't be those that it has at other thicknesses. The like films of HfO2 and ZrO2 take a lower and more distorted form, with which this one fails our marks. The bare film that its change counts from is only metastable, 0.64 J/m² over one that has left the phase, in r²SCAN+rVV10.", "r²SCAN+rVV10": 2.55, "one-shot HSE06": 3.45, "HSE06": 3.35}, {"member": "1 × (O added as a peroxide) on each face", "note": "A film that we count as having left this phase is 0.49 J/m² lower in r²SCAN+rVV10. Any faces with which it leaves its phase are passed over, so its faces needn't be those that it has at other thicknesses. The bare film that its change counts from is only metastable, 0.64 J/m² over one that has left the phase, in r²SCAN+rVV10.", "r²SCAN+rVV10": 3.94, "one-shot HSE06": 5.35, "HSE06": 5.21}, {"member": "2 × (O added as a peroxide) on each face", "note": "A film that we count as having left this phase is 0.12 J/m² lower in r²SCAN+rVV10. Any faces with which it leaves its phase are passed over, so its faces needn't be those that it has at other thicknesses. The bare film that its change counts from is only metastable, 0.64 J/m² over one that has left the phase, in r²SCAN+rVV10.", "r²SCAN+rVV10": 3.3, "one-shot HSE06": 4.8, "HSE06": 4.69}]}, {"quantity": "the crystal's ionisation energy through the film's faces, as their mean, in eV", "methods_and_checks": [{"for": ["bare"], "about": "Single points, in VASP unless another code is named, on r²SCAN+rVV10 structures that the learned potential PET-MAD searched, at 0 K with static nuclei. One-shot HSE06 is HSE06's energy and levels on r²SCAN+rVV10's orbitals, without self-consistency. The crystals' ionisation energies in HSE06, one-shot or self-consistent, against 9 from photoemission on oxides and GaN: 7% off on average (our mark is 10%), and 3 are too large in size; the changes between them are 71% off (mark 50%), and 24 of 27 go the right way. This missed our marks. A search with twice the effort, from another seed, found a lower form, by over 0.02 J/m², in 0 of 40 bare films that keep their phase. The largest gain was 0.00 J/m², or 0% of their mean surface energy. The records give the forms so found, but a film with no such start may have missed as much. One-shot gaps are wider than self-consistent ones by 10% in TiO2, 32% in CeO2, and within 5% of them in our other compounds that had both."}, {"for": ["1 × (H2O taken up) on each face", "2 × (H2O taken up) on each face", "3 × (H2O taken up) on each face", "4 × (H2O taken up) on each face", "1 × (HF taken up) on each face", "2 × (HF taken up) on each face", "2 × (HCl taken up) on each face", "1 × (NH3 taken up) on each face", "2 × (NH3 taken up) on each face", "1 × (O replaced by NH) on each face", "2 × (O replaced by NH) on each face"], "about": "Single points, in VASP unless another code is named, on r²SCAN+rVV10 structures that the learned potential PET-MAD searched, at 0 K with static nuclei. One-shot HSE06 is HSE06's energy and levels on r²SCAN+rVV10's orbitals, without self-consistency. The crystals' ionisation energies in HSE06, one-shot or self-consistent, against 9 from photoemission on oxides and GaN: 7% off on average (our mark is 10%), and 3 are too large in size; the changes between them are 71% off (mark 50%), and 24 of 27 go the right way. This missed our marks. A search with twice the effort, from another seed, found a lower form, by over 0.02 J/m², in 3 of 34 films with an ending or moved ions that keep their phase. The largest gain was 0.09 J/m², or 8% of their mean surface energy. The records give the forms so found, but a film with no such start may have missed as much. With hydrogen on the faces, the levels depend on which of several nearly tied arrangements is lowest. In 33 of our first 94 watered films with several forms, those within 0.1 eV of each other differed by over 0.5 eV in the vacuum's step, and by up to 1.9 eV, or 30% of an ionisation energy. One-shot gaps are wider than self-consistent ones by 10% in TiO2, 32% in CeO2, and within 5% of them in our other compounds that had both."}, {"for": ["1 × (O replaced by 2 F) on each face", "2 × (O replaced by 2 F) on each face", "1 × (O replaced by 2 Cl) on each face", "1 × (3 O replaced by 2 N) on each face", "1 × (O added as a peroxide) on each face", "2 × (O added as a peroxide) on each face"], "about": "Single points, in VASP unless another code is named, on r²SCAN+rVV10 structures that the learned potential PET-MAD searched, at 0 K with static nuclei. One-shot HSE06 is HSE06's energy and levels on r²SCAN+rVV10's orbitals, without self-consistency. The crystals' ionisation energies in HSE06, one-shot or self-consistent, against 9 from photoemission on oxides and GaN: 7% off on average (our mark is 10%), and 3 are too large in size; the changes between them are 71% off (mark 50%), and 24 of 27 go the right way. This missed our marks. A search with twice the effort, from another seed, found a lower form, by over 0.02 J/m², in 3 of 34 films with an ending or moved ions that keep their phase. The largest gain was 0.09 J/m², or 8% of their mean surface energy. The records give the forms so found, but a film with no such start may have missed as much. One-shot gaps are wider than self-consistent ones by 10% in TiO2, 32% in CeO2, and within 5% of them in our other compounds that had both."}], "members": [{"member": "bare", "note": "A film that we count as having left this phase is 0.64 J/m² lower in r²SCAN+rVV10. Any faces with which it leaves its phase are passed over, so its faces needn't be those that it has at other thicknesses.", "r²SCAN+rVV10": 8.17, "one-shot HSE06": 8.87, "HSE06": 8.89}, {"member": "1 × (H2O taken up) on each face", "note": "A film that we count as having left this phase is 0.63 J/m² lower in r²SCAN+rVV10. Any faces with which it leaves its phase are passed over, so its faces needn't be those that it has at other thicknesses. The bare film that its change counts from is only metastable, 0.64 J/m² over one that has left the phase, in r²SCAN+rVV10.", "r²SCAN+rVV10": 7.19, "one-shot HSE06": 7.9, "HSE06": 7.91}, {"member": "2 × (H2O taken up) on each face", "note": "A film that we count as having left this phase is 0.02 J/m² lower in r²SCAN+rVV10. The bare film that its change counts from is only metastable, 0.64 J/m² over one that has left the phase, in r²SCAN+rVV10.", "r²SCAN+rVV10": 6.05, "one-shot HSE06": 6.75, "HSE06": 6.74}, {"member": "3 × (H2O taken up) on each face", "note": "The bare film that its change counts from is only metastable, 0.64 J/m² over one that has left the phase, in r²SCAN+rVV10. Some of its molecules are on no cation, and its levels depend on how those are turned, so they aren't compared."}, {"member": "4 × (H2O taken up) on each face", "note": "The bare film that its change counts from is only metastable, 0.64 J/m² over one that has left the phase, in r²SCAN+rVV10. Some of its molecules are on no cation, and its levels depend on how those are turned, so they aren't compared."}, {"member": "1 × (HF taken up) on each face", "note": "A film that we count as having left this phase is 0.65 J/m² lower in r²SCAN+rVV10. Any faces with which it leaves its phase are passed over, so its faces needn't be those that it has at other thicknesses. The bare film that its change counts from is only metastable, 0.64 J/m² over one that has left the phase, in r²SCAN+rVV10.", "r²SCAN+rVV10": 8.13, "one-shot HSE06": 8.84, "HSE06": 8.88}, {"member": "2 × (HF taken up) on each face", "note": "A film that we count as having left this phase is 0.10 J/m² lower in r²SCAN+rVV10. Any faces with which it leaves its phase are passed over, so its faces needn't be those that it has at other thicknesses. The bare film that its change counts from is only metastable, 0.64 J/m² over one that has left the phase, in r²SCAN+rVV10.", "r²SCAN+rVV10": 7.55, "one-shot HSE06": 8.25, "HSE06": 8.29}, {"member": "2 × (HCl taken up) on each face", "note": "A film that we count as having left this phase is 0.33 J/m² lower in r²SCAN+rVV10. Any faces with which it leaves its phase are passed over, so its faces needn't be those that it has at other thicknesses. The bare film that its change counts from is only metastable, 0.64 J/m² over one that has left the phase, in r²SCAN+rVV10.", "r²SCAN+rVV10": 8.88, "one-shot HSE06": 9.59, "HSE06": 9.62}, {"member": "1 × (NH3 taken up) on each face", "note": "A film that we count as having left this phase is 0.67 J/m² lower in r²SCAN+rVV10. Any faces with which it leaves its phase are passed over, so its faces needn't be those that it has at other thicknesses. The bare film that its change counts from is only metastable, 0.64 J/m² over one that has left the phase, in r²SCAN+rVV10.", "r²SCAN+rVV10": 6.71, "one-shot HSE06": 7.42, "HSE06": 7.41}, {"member": "2 × (NH3 taken up) on each face", "note": "A film that we count as having left this phase is 0.71 J/m² lower in r²SCAN+rVV10. The first empty level of the film lies so near the vacuum's that it may be a state of the vacuum. Any faces with which it leaves its phase are passed over, so its faces needn't be those that it has at other thicknesses. The bare film that its change counts from is only metastable, 0.64 J/m² over one that has left the phase, in r²SCAN+rVV10.", "r²SCAN+rVV10": 4.6, "one-shot HSE06": 5.31, "HSE06": 5.23}, {"member": "1 × (O replaced by 2 F) on each face", "note": "A film that we count as having left this phase is 0.67 J/m² lower in r²SCAN+rVV10. Any faces with which it leaves its phase are passed over, so its faces needn't be those that it has at other thicknesses. The bare film that its change counts from is only metastable, 0.64 J/m² over one that has left the phase, in r²SCAN+rVV10.", "r²SCAN+rVV10": 8.58, "one-shot HSE06": 9.29, "HSE06": 9.36}, {"member": "2 × (O replaced by 2 F) on each face", "note": "A film that we count as having left this phase is 0.22 J/m² lower in r²SCAN+rVV10. Any faces with which it leaves its phase are passed over, so its faces needn't be those that it has at other thicknesses. The bare film that its change counts from is only metastable, 0.64 J/m² over one that has left the phase, in r²SCAN+rVV10.", "r²SCAN+rVV10": 8.32, "one-shot HSE06": 9.03, "HSE06": 9.09}, {"member": "1 × (O replaced by 2 Cl) on each face", "note": "It has left its phase, as it was cut, and its middle fits the monoclinic (P2₁/c) crystal. The bare film that its change counts from is only metastable, 0.64 J/m² over one that has left the phase, in r²SCAN+rVV10."}, {"member": "1 × (O replaced by NH) on each face", "note": "A film that we count as having left this phase is 0.51 J/m² lower in r²SCAN+rVV10. Any faces with which it leaves its phase are passed over, so its faces needn't be those that it has at other thicknesses. The bare film that its change counts from is only metastable, 0.64 J/m² over one that has left the phase, in r²SCAN+rVV10.", "r²SCAN+rVV10": 7.02, "one-shot HSE06": 7.73, "HSE06": 7.72}, {"member": "2 × (O replaced by NH) on each face", "note": "A film that we count as having left this phase is 0.40 J/m² lower in r²SCAN+rVV10. Any faces with which it leaves its phase are passed over, so its faces needn't be those that it has at other thicknesses. The bare film that its change counts from is only metastable, 0.64 J/m² over one that has left the phase, in r²SCAN+rVV10.", "r²SCAN+rVV10": 6.08, "one-shot HSE06": 6.78, "HSE06": 6.69}, {"member": "1 × (3 O replaced by 2 N) on each face", "note": "A film that we count as having left this phase is 0.48 J/m² lower in r²SCAN+rVV10. Any faces with which it leaves its phase are passed over, so its faces needn't be those that it has at other thicknesses. The like films of HfO2 and ZrO2 take a lower and more distorted form, with which this one fails our marks. The bare film that its change counts from is only metastable, 0.64 J/m² over one that has left the phase, in r²SCAN+rVV10.", "r²SCAN+rVV10": 7.57, "one-shot HSE06": 8.28, "HSE06": 8.24}, {"member": "1 × (O added as a peroxide) on each face", "note": "A film that we count as having left this phase is 0.49 J/m² lower in r²SCAN+rVV10. Any faces with which it leaves its phase are passed over, so its faces needn't be those that it has at other thicknesses. The bare film that its change counts from is only metastable, 0.64 J/m² over one that has left the phase, in r²SCAN+rVV10.", "r²SCAN+rVV10": 7.96, "one-shot HSE06": 8.67, "HSE06": 8.69}, {"member": "2 × (O added as a peroxide) on each face", "note": "A film that we count as having left this phase is 0.12 J/m² lower in r²SCAN+rVV10. Any faces with which it leaves its phase are passed over, so its faces needn't be those that it has at other thicknesses. The bare film that its change counts from is only metastable, 0.64 J/m² over one that has left the phase, in r²SCAN+rVV10.", "r²SCAN+rVV10": 8.48, "one-shot HSE06": 9.18, "HSE06": 9.21}], "agreement": {"margin": 0.05, "all methods": {"on_each_member's_sign": {"agree": 15, "disagree": 0}, "on_each_pair's_order": {"agree": 102, "disagree": 0, "too_close_to_tell": 3}}, "one-shot HSE06 against r²SCAN+rVV10": {"on_each_member's_sign": {"agree": 15, "disagree": 0}, "on_each_pair's_order": {"agree": 102, "disagree": 0, "too_close_to_tell": 3}, "mean_difference": 0.707, "mean_absolute_difference_as_percent_of_the_mean_size": 9.5, "mean_absolute_difference_in_changes_between_members_as_percent_of_their_mean_size": 0.4}, "HSE06 against r²SCAN+rVV10": {"on_each_member's_sign": {"agree": 15, "disagree": 0}, "on_each_pair's_order": {"agree": 102, "disagree": 0, "too_close_to_tell": 3}, "mean_difference": 0.712, "mean_absolute_difference_as_percent_of_the_mean_size": 9.6, "mean_absolute_difference_in_changes_between_members_as_percent_of_their_mean_size": 4.1}}}, {"quantity": "the mean surface stress, in N/m", "methods_and_checks": [{"for": ["bare"], "about": "Single points, in VASP unless another code is named, on r²SCAN+rVV10 structures that the learned potential PET-MAD searched, at 0 K with static nuclei. One-shot HSE06 is HSE06's energy and levels on r²SCAN+rVV10's orbitals, without self-consistency. It hasn't been checked against measurements. A search with twice the effort, from another seed, found a lower form, by over 0.02 J/m², in 0 of 40 bare films that keep their phase. The largest gain was 0.00 J/m², or 0% of their mean surface energy. The records give the forms so found, but a film with no such start may have missed as much."}, {"for": ["1 × (H2O taken up) on each face", "2 × (H2O taken up) on each face", "3 × (H2O taken up) on each face", "4 × (H2O taken up) on each face", "1 × (HF taken up) on each face", "2 × (HF taken up) on each face", "2 × (HCl taken up) on each face", "1 × (NH3 taken up) on each face", "2 × (NH3 taken up) on each face", "1 × (O replaced by 2 F) on each face", "2 × (O replaced by 2 F) on each face", "1 × (O replaced by 2 Cl) on each face", "1 × (O replaced by NH) on each face", "2 × (O replaced by NH) on each face", "1 × (3 O replaced by 2 N) on each face", "1 × (O added as a peroxide) on each face", "2 × (O added as a peroxide) on each face"], "about": "Single points, in VASP unless another code is named, on r²SCAN+rVV10 structures that the learned potential PET-MAD searched, at 0 K with static nuclei. One-shot HSE06 is HSE06's energy and levels on r²SCAN+rVV10's orbitals, without self-consistency. It hasn't been checked against measurements. A search with twice the effort, from another seed, found a lower form, by over 0.02 J/m², in 3 of 34 films with an ending or moved ions that keep their phase. The largest gain was 0.09 J/m², or 8% of their mean surface energy. The records give the forms so found, but a film with no such start may have missed as much."}], "members": [{"member": "bare", "note": "A film that we count as having left this phase is 0.64 J/m² lower in r²SCAN+rVV10. Any faces with which it leaves its phase are passed over, so its faces needn't be those that it has at other thicknesses.", "r²SCAN+rVV10": 5.21}, {"member": "1 × (H2O taken up) on each face", "note": "A film that we count as having left this phase is 0.63 J/m² lower in r²SCAN+rVV10. Any faces with which it leaves its phase are passed over, so its faces needn't be those that it has at other thicknesses. The bare film that its change counts from is only metastable, 0.64 J/m² over one that has left the phase, in r²SCAN+rVV10.", "r²SCAN+rVV10": 0.68}, {"member": "2 × (H2O taken up) on each face", "note": "A film that we count as having left this phase is 0.02 J/m² lower in r²SCAN+rVV10. The bare film that its change counts from is only metastable, 0.64 J/m² over one that has left the phase, in r²SCAN+rVV10.", "r²SCAN+rVV10": -0.33}, {"member": "3 × (H2O taken up) on each face", "note": "The bare film that its change counts from is only metastable, 0.64 J/m² over one that has left the phase, in r²SCAN+rVV10. Some of its molecules are on no cation, and its levels depend on how those are turned, so they aren't compared.", "r²SCAN+rVV10": -0.28}, {"member": "4 × (H2O taken up) on each face", "note": "The bare film that its change counts from is only metastable, 0.64 J/m² over one that has left the phase, in r²SCAN+rVV10. Some of its molecules are on no cation, and its levels depend on how those are turned, so they aren't compared.", "r²SCAN+rVV10": -0.13}, {"member": "1 × (HF taken up) on each face", "note": "A film that we count as having left this phase is 0.65 J/m² lower in r²SCAN+rVV10. Any faces with which it leaves its phase are passed over, so its faces needn't be those that it has at other thicknesses. The bare film that its change counts from is only metastable, 0.64 J/m² over one that has left the phase, in r²SCAN+rVV10.", "r²SCAN+rVV10": 2.85}, {"member": "2 × (HF taken up) on each face", "note": "A film that we count as having left this phase is 0.10 J/m² lower in r²SCAN+rVV10. Any faces with which it leaves its phase are passed over, so its faces needn't be those that it has at other thicknesses. The bare film that its change counts from is only metastable, 0.64 J/m² over one that has left the phase, in r²SCAN+rVV10.", "r²SCAN+rVV10": 1.2}, {"member": "2 × (HCl taken up) on each face", "note": "A film that we count as having left this phase is 0.33 J/m² lower in r²SCAN+rVV10. Any faces with which it leaves its phase are passed over, so its faces needn't be those that it has at other thicknesses. The bare film that its change counts from is only metastable, 0.64 J/m² over one that has left the phase, in r²SCAN+rVV10.", "r²SCAN+rVV10": -1.56}, {"member": "1 × (NH3 taken up) on each face", "note": "A film that we count as having left this phase is 0.67 J/m² lower in r²SCAN+rVV10. Any faces with which it leaves its phase are passed over, so its faces needn't be those that it has at other thicknesses. The bare film that its change counts from is only metastable, 0.64 J/m² over one that has left the phase, in r²SCAN+rVV10.", "r²SCAN+rVV10": -0.6}, {"member": "2 × (NH3 taken up) on each face", "note": "A film that we count as having left this phase is 0.71 J/m² lower in r²SCAN+rVV10. The first empty level of the film lies so near the vacuum's that it may be a state of the vacuum. Any faces with which it leaves its phase are passed over, so its faces needn't be those that it has at other thicknesses. The bare film that its change counts from is only metastable, 0.64 J/m² over one that has left the phase, in r²SCAN+rVV10.", "r²SCAN+rVV10": 1.73}, {"member": "1 × (O replaced by 2 F) on each face", "note": "A film that we count as having left this phase is 0.67 J/m² lower in r²SCAN+rVV10. Any faces with which it leaves its phase are passed over, so its faces needn't be those that it has at other thicknesses. The bare film that its change counts from is only metastable, 0.64 J/m² over one that has left the phase, in r²SCAN+rVV10.", "r²SCAN+rVV10": 1.71}, {"member": "2 × (O replaced by 2 F) on each face", "note": "A film that we count as having left this phase is 0.22 J/m² lower in r²SCAN+rVV10. Any faces with which it leaves its phase are passed over, so its faces needn't be those that it has at other thicknesses. The bare film that its change counts from is only metastable, 0.64 J/m² over one that has left the phase, in r²SCAN+rVV10.", "r²SCAN+rVV10": -0.46}, {"member": "1 × (O replaced by 2 Cl) on each face", "note": "It has left its phase, as it was cut, and its middle fits the monoclinic (P2₁/c) crystal. The bare film that its change counts from is only metastable, 0.64 J/m² over one that has left the phase, in r²SCAN+rVV10."}, {"member": "1 × (O replaced by NH) on each face", "note": "A film that we count as having left this phase is 0.51 J/m² lower in r²SCAN+rVV10. Any faces with which it leaves its phase are passed over, so its faces needn't be those that it has at other thicknesses. The bare film that its change counts from is only metastable, 0.64 J/m² over one that has left the phase, in r²SCAN+rVV10.", "r²SCAN+rVV10": 3.45}, {"member": "2 × (O replaced by NH) on each face", "note": "A film that we count as having left this phase is 0.40 J/m² lower in r²SCAN+rVV10. Any faces with which it leaves its phase are passed over, so its faces needn't be those that it has at other thicknesses. The bare film that its change counts from is only metastable, 0.64 J/m² over one that has left the phase, in r²SCAN+rVV10.", "r²SCAN+rVV10": -0.04}, {"member": "1 × (3 O replaced by 2 N) on each face", "note": "A film that we count as having left this phase is 0.48 J/m² lower in r²SCAN+rVV10. Any faces with which it leaves its phase are passed over, so its faces needn't be those that it has at other thicknesses. The like films of HfO2 and ZrO2 take a lower and more distorted form, with which this one fails our marks. The bare film that its change counts from is only metastable, 0.64 J/m² over one that has left the phase, in r²SCAN+rVV10.", "r²SCAN+rVV10": -0.47}, {"member": "1 × (O added as a peroxide) on each face", "note": "A film that we count as having left this phase is 0.49 J/m² lower in r²SCAN+rVV10. Any faces with which it leaves its phase are passed over, so its faces needn't be those that it has at other thicknesses. The bare film that its change counts from is only metastable, 0.64 J/m² over one that has left the phase, in r²SCAN+rVV10.", "r²SCAN+rVV10": 4.24}, {"member": "2 × (O added as a peroxide) on each face", "note": "A film that we count as having left this phase is 0.12 J/m² lower in r²SCAN+rVV10. Any faces with which it leaves its phase are passed over, so its faces needn't be those that it has at other thicknesses. The bare film that its change counts from is only metastable, 0.64 J/m² over one that has left the phase, in r²SCAN+rVV10.", "r²SCAN+rVV10": 8.09}]}, {"quantity": "the mean surface energy of its two faces, against free H2O at 0 K, in J/m²", "methods_and_checks": ["Single points, in VASP unless another code is named, on r²SCAN+rVV10 structures that the learned potential PET-MAD searched, at 0 K with static nuclei. One-shot HSE06 is HSE06's energy and levels on r²SCAN+rVV10's orbitals, without self-consistency. r²SCAN+rVV10's adsorption energies of water, with no vibrations, against 10 heats measured on oxides' powders: 39% off on average (our mark is 25%), and 10 are too large in size; the changes between them are 59% off (mark 50%), and 26 of 33 go the right way. This missed our marks. r²SCAN+rVV10's adsorption energies of water and ammonia, with no vibrations, against 6 from thermal desorption off single faces of TiO2 and MgO: 24% off on average (our mark is 25%), and 5 are too large in size; the changes between them are 40% off (mark 50%), and 6 of 6 go the right way. This met our marks. r²SCAN+rVV10's surface energies with water, against 7 measured on powders: 62% off on average (our mark is 25%), and 0 are too large in size; the changes between them are 92% off (mark 50%), and 13 of 17 go the right way. This missed our marks. A search with twice the effort, from another seed, found a lower form, by over 0.02 J/m², in 3 of 34 films with an ending or moved ions that keep their phase. The largest gain was 0.09 J/m², or 8% of their mean surface energy. The records give the forms so found, but a film with no such start may have missed as much."], "members": [{"member": "1 × (H2O taken up) on each face", "note": "A film that we count as having left this phase is 0.63 J/m² lower in r²SCAN+rVV10. Any faces with which it leaves its phase are passed over, so its faces needn't be those that it has at other thicknesses. The bare film that its change counts from is only metastable, 0.64 J/m² over one that has left the phase, in r²SCAN+rVV10.", "r²SCAN+rVV10": 0.913, "r²SCAN": 0.754, "PBEsol": 0.704, "LDA": 0.688, "one-shot HSE06": 0.753, "HSE06": 0.747}, {"member": "2 × (H2O taken up) on each face", "note": "A film that we count as having left this phase is 0.02 J/m² lower in r²SCAN+rVV10. The bare film that its change counts from is only metastable, 0.64 J/m² over one that has left the phase, in r²SCAN+rVV10.", "r²SCAN+rVV10": -0.238, "r²SCAN": -0.271, "PBEsol": -0.312, "LDA": -0.655, "one-shot HSE06": -0.125, "HSE06": -0.13}, {"member": "3 × (H2O taken up) on each face", "note": "The bare film that its change counts from is only metastable, 0.64 J/m² over one that has left the phase, in r²SCAN+rVV10. Some of its molecules are on no cation, and its levels depend on how those are turned, so they aren't compared.", "r²SCAN+rVV10": -0.631, "r²SCAN": -0.601, "PBEsol": -0.668, "LDA": -1.161, "one-shot HSE06": -0.386, "HSE06": -0.394}, {"member": "4 × (H2O taken up) on each face", "note": "The bare film that its change counts from is only metastable, 0.64 J/m² over one that has left the phase, in r²SCAN+rVV10. Some of its molecules are on no cation, and its levels depend on how those are turned, so they aren't compared.", "r²SCAN+rVV10": -1.174, "r²SCAN": -1.071, "PBEsol": -1.191, "LDA": -1.891, "one-shot HSE06": -0.779, "HSE06": -0.792}], "agreement": {"margin": 0.02, "all methods": {"on_each_member's_sign": {"agree": 4, "disagree": 0}, "on_each_pair's_order": {"agree": 6, "disagree": 0}}, "r²SCAN against r²SCAN+rVV10": {"on_each_member's_sign": {"agree": 4, "disagree": 0}, "on_each_pair's_order": {"agree": 6, "disagree": 0}, "mean_difference": -0.0148, "mean_absolute_difference_as_percent_of_the_mean_size": 11.0, "mean_absolute_difference_in_changes_between_members_as_percent_of_their_mean_size": 12.8}, "PBEsol against r²SCAN+rVV10": {"on_each_member's_sign": {"agree": 4, "disagree": 0}, "on_each_pair's_order": {"agree": 6, "disagree": 0}, "mean_difference": -0.0843, "mean_absolute_difference_as_percent_of_the_mean_size": 11.4, "mean_absolute_difference_in_changes_between_members_as_percent_of_their_mean_size": 9.2}, "LDA against r²SCAN+rVV10": {"on_each_member's_sign": {"agree": 4, "disagree": 0}, "on_each_pair's_order": {"agree": 6, "disagree": 0}, "mean_difference": -0.472, "mean_absolute_difference_as_percent_of_the_mean_size": 63.9, "mean_absolute_difference_in_changes_between_members_as_percent_of_their_mean_size": 23.9}, "one-shot HSE06 against r²SCAN+rVV10": {"on_each_member's_sign": {"agree": 4, "disagree": 0}, "on_each_pair's_order": {"agree": 6, "disagree": 0}, "mean_difference": 0.148, "mean_absolute_difference_as_percent_of_the_mean_size": 30.9, "mean_absolute_difference_in_changes_between_members_as_percent_of_their_mean_size": 27.0}, "HSE06 against r²SCAN+rVV10": {"on_each_member's_sign": {"agree": 4, "disagree": 0}, "on_each_pair's_order": {"agree": 6, "disagree": 0}, "mean_difference": 0.14, "mean_absolute_difference_as_percent_of_the_mean_size": 30.2, "mean_absolute_difference_in_changes_between_members_as_percent_of_their_mean_size": 26.6}}}, {"quantity": "the film's energy over the compound's usual crystal, against free H2O at 0 K, in meV per cation", "methods_and_checks": ["Single points, in VASP unless another code is named, on r²SCAN+rVV10 structures that the learned potential PET-MAD searched, at 0 K with static nuclei. One-shot HSE06 is HSE06's energy and levels on r²SCAN+rVV10's orbitals, without self-consistency. r²SCAN+rVV10's adsorption energies of water, with no vibrations, against 10 heats measured on oxides' powders: 39% off on average (our mark is 25%), and 10 are too large in size; the changes between them are 59% off (mark 50%), and 26 of 33 go the right way. This missed our marks. r²SCAN+rVV10's adsorption energies of water and ammonia, with no vibrations, against 6 from thermal desorption off single faces of TiO2 and MgO: 24% off on average (our mark is 25%), and 5 are too large in size; the changes between them are 40% off (mark 50%), and 6 of 6 go the right way. This met our marks. r²SCAN+rVV10's surface energies with water, against 7 measured on powders: 62% off on average (our mark is 25%), and 0 are too large in size; the changes between them are 92% off (mark 50%), and 13 of 17 go the right way. This missed our marks. A search with twice the effort, from another seed, found a lower form, by over 0.02 J/m², in 3 of 34 films with an ending or moved ions that keep their phase. The largest gain was 0.09 J/m², or 8% of their mean surface energy. The records give the forms so found, but a film with no such start may have missed as much."], "members": [{"member": "1 × (H2O taken up) on each face", "note": "A film that we count as having left this phase is 0.63 J/m² lower in r²SCAN+rVV10. Any faces with which it leaves its phase are passed over, so its faces needn't be those that it has at other thicknesses. The bare film that its change counts from is only metastable, 0.64 J/m² over one that has left the phase, in r²SCAN+rVV10.", "r²SCAN+rVV10": 343.9, "r²SCAN": 319.8, "PBEsol": 298.7, "LDA": 272.4, "one-shot HSE06": 331.3, "HSE06": 328.7}, {"member": "2 × (H2O taken up) on each face", "note": "A film that we count as having left this phase is 0.02 J/m² lower in r²SCAN+rVV10. The bare film that its change counts from is only metastable, 0.64 J/m² over one that has left the phase, in r²SCAN+rVV10.", "r²SCAN+rVV10": 29.9, "r²SCAN": 40.1, "PBEsol": 21.5, "LDA": -94.0, "one-shot HSE06": 91.8, "HSE06": 89.4}, {"member": "3 × (H2O taken up) on each face", "note": "The bare film that its change counts from is only metastable, 0.64 J/m² over one that has left the phase, in r²SCAN+rVV10. Some of its molecules are on no cation, and its levels depend on how those are turned, so they aren't compared.", "r²SCAN+rVV10": -77.3, "r²SCAN": -49.8, "PBEsol": -75.7, "LDA": -232.1, "one-shot HSE06": 20.7, "HSE06": 17.4}, {"member": "4 × (H2O taken up) on each face", "note": "The bare film that its change counts from is only metastable, 0.64 J/m² over one that has left the phase, in r²SCAN+rVV10. Some of its molecules are on no cation, and its levels depend on how those are turned, so they aren't compared.", "r²SCAN+rVV10": -225.4, "r²SCAN": -178.0, "PBEsol": -218.2, "LDA": -431.2, "one-shot HSE06": -86.5, "HSE06": -91.2}], "agreement": {"margin": 3.0, "all methods": {"on_each_member's_sign": {"agree": 2, "disagree": 2}, "on_each_pair's_order": {"agree": 6, "disagree": 0}}, "r²SCAN against r²SCAN+rVV10": {"on_each_member's_sign": {"agree": 4, "disagree": 0}, "on_each_pair's_order": {"agree": 6, "disagree": 0}, "mean_difference": 15.3, "mean_absolute_difference_as_percent_of_the_mean_size": 16.1, "mean_absolute_difference_in_changes_between_members_as_percent_of_their_mean_size": 12.8}, "PBEsol against r²SCAN+rVV10": {"on_each_member's_sign": {"agree": 4, "disagree": 0}, "on_each_pair's_order": {"agree": 6, "disagree": 0}, "mean_difference": -11.2, "mean_absolute_difference_as_percent_of_the_mean_size": 9.2, "mean_absolute_difference_in_changes_between_members_as_percent_of_their_mean_size": 9.2}, "LDA against r²SCAN+rVV10": {"on_each_member's_sign": {"agree": 3, "disagree": 1}, "on_each_pair's_order": {"agree": 6, "disagree": 0}, "mean_difference": -139.0, "mean_absolute_difference_as_percent_of_the_mean_size": 82.2, "mean_absolute_difference_in_changes_between_members_as_percent_of_their_mean_size": 23.9}, "one-shot HSE06 against r²SCAN+rVV10": {"on_each_member's_sign": {"agree": 3, "disagree": 1}, "on_each_pair's_order": {"agree": 6, "disagree": 0}, "mean_difference": 71.6, "mean_absolute_difference_as_percent_of_the_mean_size": 46.0, "mean_absolute_difference_in_changes_between_members_as_percent_of_their_mean_size": 27.0}, "HSE06 against r²SCAN+rVV10": {"on_each_member's_sign": {"agree": 3, "disagree": 1}, "on_each_pair's_order": {"agree": 6, "disagree": 0}, "mean_difference": 68.3, "mean_absolute_difference_as_percent_of_the_mean_size": 44.9, "mean_absolute_difference_in_changes_between_members_as_percent_of_their_mean_size": 26.6}}}, {"quantity": "the energy of the change from the bare film, against free H2O at 0 K, in eV for each (H2O taken up)", "methods_and_checks": ["Single points, in VASP unless another code is named, on r²SCAN+rVV10 structures that the learned potential PET-MAD searched, at 0 K with static nuclei. One-shot HSE06 is HSE06's energy and levels on r²SCAN+rVV10's orbitals, without self-consistency. r²SCAN+rVV10's adsorption energies of water, with no vibrations, against 10 heats measured on oxides' powders: 39% off on average (our mark is 25%), and 10 are too large in size; the changes between them are 59% off (mark 50%), and 26 of 33 go the right way. This missed our marks. r²SCAN+rVV10's adsorption energies of water and ammonia, with no vibrations, against 6 from thermal desorption off single faces of TiO2 and MgO: 24% off on average (our mark is 25%), and 5 are too large in size; the changes between them are 40% off (mark 50%), and 6 of 6 go the right way. This met our marks. r²SCAN+rVV10's surface energies with water, against 7 measured on powders: 62% off on average (our mark is 25%), and 0 are too large in size; the changes between them are 92% off (mark 50%), and 13 of 17 go the right way. This missed our marks. A search with twice the effort, from another seed, found a lower form, by over 0.02 J/m², in 3 of 34 films with an ending or moved ions that keep their phase. The largest gain was 0.09 J/m², or 8% of their mean surface energy. The records give the forms so found, but a film with no such start may have missed as much."], "members": [{"member": "1 × (H2O taken up) on each face", "note": "A film that we count as having left this phase is 0.63 J/m² lower in r²SCAN+rVV10. Any faces with which it leaves its phase are passed over, so its faces needn't be those that it has at other thicknesses. The bare film that its change counts from is only metastable, 0.64 J/m² over one that has left the phase, in r²SCAN+rVV10.", "r²SCAN+rVV10": -2.095, "r²SCAN": -1.908, "PBEsol": -1.896, "LDA": -2.456, "one-shot HSE06": -1.735, "HSE06": -1.741}, {"member": "2 × (H2O taken up) on each face", "note": "A film that we count as having left this phase is 0.02 J/m² lower in r²SCAN+rVV10. The bare film that its change counts from is only metastable, 0.64 J/m² over one that has left the phase, in r²SCAN+rVV10.", "r²SCAN+rVV10": -1.99, "r²SCAN": -1.793, "PBEsol": -1.78, "LDA": -2.327, "one-shot HSE06": -1.586, "HSE06": -1.588}, {"member": "3 × (H2O taken up) on each face", "note": "The bare film that its change counts from is only metastable, 0.64 J/m² over one that has left the phase, in r²SCAN+rVV10. Some of its molecules are on no cation, and its levels depend on how those are turned, so they aren't compared.", "r²SCAN+rVV10": -1.541, "r²SCAN": -1.375, "PBEsol": -1.381, "LDA": -1.828, "one-shot HSE06": -1.2, "HSE06": -1.203}, {"member": "4 × (H2O taken up) on each face", "note": "The bare film that its change counts from is only metastable, 0.64 J/m² over one that has left the phase, in r²SCAN+rVV10. Some of its molecules are on no cation, and its levels depend on how those are turned, so they aren't compared.", "r²SCAN+rVV10": -1.378, "r²SCAN": -1.224, "PBEsol": -1.249, "LDA": -1.669, "one-shot HSE06": -1.06, "HSE06": -1.065}], "agreement": {"margin": 0.03, "all methods": {"on_each_member's_sign": {"agree": 4, "disagree": 0}, "on_each_pair's_order": {"agree": 6, "disagree": 0}}, "r²SCAN against r²SCAN+rVV10": {"on_each_member's_sign": {"agree": 4, "disagree": 0}, "on_each_pair's_order": {"agree": 6, "disagree": 0}, "mean_difference": 0.176, "mean_absolute_difference_as_percent_of_the_mean_size": 10.1, "mean_absolute_difference_in_changes_between_members_as_percent_of_their_mean_size": 5.8}, "PBEsol against r²SCAN+rVV10": {"on_each_member's_sign": {"agree": 4, "disagree": 0}, "on_each_pair's_order": {"agree": 6, "disagree": 0}, "mean_difference": 0.174, "mean_absolute_difference_as_percent_of_the_mean_size": 10.0, "mean_absolute_difference_in_changes_between_members_as_percent_of_their_mean_size": 10.8}, "LDA against r²SCAN+rVV10": {"on_each_member's_sign": {"agree": 4, "disagree": 0}, "on_each_pair's_order": {"agree": 6, "disagree": 0}, "mean_difference": -0.319, "mean_absolute_difference_as_percent_of_the_mean_size": 18.2, "mean_absolute_difference_in_changes_between_members_as_percent_of_their_mean_size": 10.3}, "one-shot HSE06 against r²SCAN+rVV10": {"on_each_member's_sign": {"agree": 4, "disagree": 0}, "on_each_pair's_order": {"agree": 6, "disagree": 0}, "mean_difference": 0.356, "mean_absolute_difference_as_percent_of_the_mean_size": 20.3, "mean_absolute_difference_in_changes_between_members_as_percent_of_their_mean_size": 10.7}, "HSE06 against r²SCAN+rVV10": {"on_each_member's_sign": {"agree": 4, "disagree": 0}, "on_each_pair's_order": {"agree": 6, "disagree": 0}, "mean_difference": 0.352, "mean_absolute_difference_as_percent_of_the_mean_size": 20.1, "mean_absolute_difference_in_changes_between_members_as_percent_of_their_mean_size": 10.9}}}, {"quantity": "the mean surface energy of its two faces, against free HF at 0 K, in J/m²", "methods_and_checks": ["Single points, in VASP unless another code is named, on r²SCAN+rVV10 structures that the learned potential PET-MAD searched, at 0 K with static nuclei. One-shot HSE06 is HSE06's energy and levels on r²SCAN+rVV10's orbitals, without self-consistency. It hasn't been checked against measurements. A search with twice the effort, from another seed, found a lower form, by over 0.02 J/m², in 3 of 34 films with an ending or moved ions that keep their phase. The largest gain was 0.09 J/m², or 8% of their mean surface energy. The records give the forms so found, but a film with no such start may have missed as much."], "members": [{"member": "1 × (HF taken up) on each face", "note": "A film that we count as having left this phase is 0.65 J/m² lower in r²SCAN+rVV10. Any faces with which it leaves its phase are passed over, so its faces needn't be those that it has at other thicknesses. The bare film that its change counts from is only metastable, 0.64 J/m² over one that has left the phase, in r²SCAN+rVV10.", "r²SCAN+rVV10": 0.642, "r²SCAN": 0.456, "PBEsol": 0.476, "LDA": 0.523, "one-shot HSE06": 0.474, "HSE06": 0.47}, {"member": "2 × (HF taken up) on each face", "note": "A film that we count as having left this phase is 0.10 J/m² lower in r²SCAN+rVV10. Any faces with which it leaves its phase are passed over, so its faces needn't be those that it has at other thicknesses. The bare film that its change counts from is only metastable, 0.64 J/m² over one that has left the phase, in r²SCAN+rVV10.", "r²SCAN+rVV10": -1.024, "r²SCAN": -1.109, "PBEsol": -0.975, "LDA": -1.235, "one-shot HSE06": -0.938, "HSE06": -0.941}], "agreement": {"margin": 0.02, "all methods": {"on_each_member's_sign": {"agree": 2, "disagree": 0}, "on_each_pair's_order": {"agree": 1, "disagree": 0}}, "r²SCAN against r²SCAN+rVV10": {"on_each_member's_sign": {"agree": 2, "disagree": 0}, "on_each_pair's_order": {"agree": 1, "disagree": 0}, "mean_difference": -0.135, "mean_absolute_difference_as_percent_of_the_mean_size": 16.3, "mean_absolute_difference_in_changes_between_members_as_percent_of_their_mean_size": 6.1}, "PBEsol against r²SCAN+rVV10": {"on_each_member's_sign": {"agree": 2, "disagree": 0}, "on_each_pair's_order": {"agree": 1, "disagree": 0}, "mean_difference": -0.0585, "mean_absolute_difference_as_percent_of_the_mean_size": 12.9, "mean_absolute_difference_in_changes_between_members_as_percent_of_their_mean_size": 12.9}, "LDA against r²SCAN+rVV10": {"on_each_member's_sign": {"agree": 2, "disagree": 0}, "on_each_pair's_order": {"agree": 1, "disagree": 0}, "mean_difference": -0.165, "mean_absolute_difference_as_percent_of_the_mean_size": 19.8, "mean_absolute_difference_in_changes_between_members_as_percent_of_their_mean_size": 5.5}, "one-shot HSE06 against r²SCAN+rVV10": {"on_each_member's_sign": {"agree": 2, "disagree": 0}, "on_each_pair's_order": {"agree": 1, "disagree": 0}, "mean_difference": -0.041, "mean_absolute_difference_as_percent_of_the_mean_size": 15.2, "mean_absolute_difference_in_changes_between_members_as_percent_of_their_mean_size": 15.2}, "HSE06 against r²SCAN+rVV10": {"on_each_member's_sign": {"agree": 2, "disagree": 0}, "on_each_pair's_order": {"agree": 1, "disagree": 0}, "mean_difference": -0.0445, "mean_absolute_difference_as_percent_of_the_mean_size": 15.3, "mean_absolute_difference_in_changes_between_members_as_percent_of_their_mean_size": 15.3}}}, {"quantity": "the film's energy over the compound's usual crystal, against free HF at 0 K, in meV per cation", "methods_and_checks": ["Single points, in VASP unless another code is named, on r²SCAN+rVV10 structures that the learned potential PET-MAD searched, at 0 K with static nuclei. One-shot HSE06 is HSE06's energy and levels on r²SCAN+rVV10's orbitals, without self-consistency. It hasn't been checked against measurements. A search with twice the effort, from another seed, found a lower form, by over 0.02 J/m², in 3 of 34 films with an ending or moved ions that keep their phase. The largest gain was 0.09 J/m², or 8% of their mean surface energy. The records give the forms so found, but a film with no such start may have missed as much."], "members": [{"member": "1 × (HF taken up) on each face", "note": "A film that we count as having left this phase is 0.65 J/m² lower in r²SCAN+rVV10. Any faces with which it leaves its phase are passed over, so its faces needn't be those that it has at other thicknesses. The bare film that its change counts from is only metastable, 0.64 J/m² over one that has left the phase, in r²SCAN+rVV10.", "r²SCAN+rVV10": 269.9, "r²SCAN": 238.5, "PBEsol": 236.5, "LDA": 227.4, "one-shot HSE06": 255.1, "HSE06": 253.1}, {"member": "2 × (HF taken up) on each face", "note": "A film that we count as having left this phase is 0.10 J/m² lower in r²SCAN+rVV10. Any faces with which it leaves its phase are passed over, so its faces needn't be those that it has at other thicknesses. The bare film that its change counts from is only metastable, 0.64 J/m² over one that has left the phase, in r²SCAN+rVV10.", "r²SCAN+rVV10": -184.5, "r²SCAN": -188.4, "PBEsol": -159.4, "LDA": -252.4, "one-shot HSE06": -129.9, "HSE06": -131.9}], "agreement": {"margin": 3.0, "all methods": {"on_each_member's_sign": {"agree": 2, "disagree": 0}, "on_each_pair's_order": {"agree": 1, "disagree": 0}}, "r²SCAN against r²SCAN+rVV10": {"on_each_member's_sign": {"agree": 2, "disagree": 0}, "on_each_pair's_order": {"agree": 1, "disagree": 0}, "mean_difference": -17.6, "mean_absolute_difference_as_percent_of_the_mean_size": 7.8, "mean_absolute_difference_in_changes_between_members_as_percent_of_their_mean_size": 6.1}, "PBEsol against r²SCAN+rVV10": {"on_each_member's_sign": {"agree": 2, "disagree": 0}, "on_each_pair's_order": {"agree": 1, "disagree": 0}, "mean_difference": -4.15, "mean_absolute_difference_as_percent_of_the_mean_size": 12.9, "mean_absolute_difference_in_changes_between_members_as_percent_of_their_mean_size": 12.9}, "LDA against r²SCAN+rVV10": {"on_each_member's_sign": {"agree": 2, "disagree": 0}, "on_each_pair's_order": {"agree": 1, "disagree": 0}, "mean_difference": -55.2, "mean_absolute_difference_as_percent_of_the_mean_size": 24.3, "mean_absolute_difference_in_changes_between_members_as_percent_of_their_mean_size": 5.6}, "one-shot HSE06 against r²SCAN+rVV10": {"on_each_member's_sign": {"agree": 2, "disagree": 0}, "on_each_pair's_order": {"agree": 1, "disagree": 0}, "mean_difference": 19.9, "mean_absolute_difference_as_percent_of_the_mean_size": 15.3, "mean_absolute_difference_in_changes_between_members_as_percent_of_their_mean_size": 15.3}, "HSE06 against r²SCAN+rVV10": {"on_each_member's_sign": {"agree": 2, "disagree": 0}, "on_each_pair's_order": {"agree": 1, "disagree": 0}, "mean_difference": 17.9, "mean_absolute_difference_as_percent_of_the_mean_size": 15.3, "mean_absolute_difference_in_changes_between_members_as_percent_of_their_mean_size": 15.3}}}, {"quantity": "the energy of the change from the bare film, against free HF at 0 K, in eV for each (HF taken up)", "methods_and_checks": ["Single points, in VASP unless another code is named, on r²SCAN+rVV10 structures that the learned potential PET-MAD searched, at 0 K with static nuclei. One-shot HSE06 is HSE06's energy and levels on r²SCAN+rVV10's orbitals, without self-consistency. It hasn't been checked against measurements. A search with twice the effort, from another seed, found a lower form, by over 0.02 J/m², in 3 of 34 films with an ending or moved ions that keep their phase. The largest gain was 0.09 J/m², or 8% of their mean surface energy. The records give the forms so found, but a film with no such start may have missed as much."], "members": [{"member": "1 × (HF taken up) on each face", "note": "A film that we count as having left this phase is 0.65 J/m² lower in r²SCAN+rVV10. Any faces with which it leaves its phase are passed over, so its faces needn't be those that it has at other thicknesses. The bare film that its change counts from is only metastable, 0.64 J/m² over one that has left the phase, in r²SCAN+rVV10.", "r²SCAN+rVV10": -2.539, "r²SCAN": -2.396, "PBEsol": -2.27, "LDA": -2.726, "one-shot HSE06": -2.192, "HSE06": -2.194}, {"member": "2 × (HF taken up) on each face", "note": "A film that we count as having left this phase is 0.10 J/m² lower in r²SCAN+rVV10. Any faces with which it leaves its phase are passed over, so its faces needn't be those that it has at other thicknesses. The bare film that its change counts from is only metastable, 0.64 J/m² over one that has left the phase, in r²SCAN+rVV10.", "r²SCAN+rVV10": -2.633, "r²SCAN": -2.479, "PBEsol": -2.322, "LDA": -2.802, "one-shot HSE06": -2.251, "HSE06": -2.252}], "agreement": {"margin": 0.03, "all methods": {"on_each_member's_sign": {"agree": 2, "disagree": 0}, "on_each_pair's_order": {"agree": 1, "disagree": 0}}, "r²SCAN against r²SCAN+rVV10": {"on_each_member's_sign": {"agree": 2, "disagree": 0}, "on_each_pair's_order": {"agree": 1, "disagree": 0}, "mean_difference": 0.149, "mean_absolute_difference_as_percent_of_the_mean_size": 5.7, "mean_absolute_difference_in_changes_between_members_as_percent_of_their_mean_size": 11.7}, "PBEsol against r²SCAN+rVV10": {"on_each_member's_sign": {"agree": 2, "disagree": 0}, "on_each_pair's_order": {"agree": 1, "disagree": 0}, "mean_difference": 0.29, "mean_absolute_difference_as_percent_of_the_mean_size": 11.2, "mean_absolute_difference_in_changes_between_members_as_percent_of_their_mean_size": 44.7}, "LDA against r²SCAN+rVV10": {"on_each_member's_sign": {"agree": 2, "disagree": 0}, "on_each_pair's_order": {"agree": 1, "disagree": 0}, "mean_difference": -0.178, "mean_absolute_difference_as_percent_of_the_mean_size": 6.9, "mean_absolute_difference_in_changes_between_members_as_percent_of_their_mean_size": 19.1}, "one-shot HSE06 against r²SCAN+rVV10": {"on_each_member's_sign": {"agree": 2, "disagree": 0}, "on_each_pair's_order": {"agree": 1, "disagree": 0}, "mean_difference": 0.365, "mean_absolute_difference_as_percent_of_the_mean_size": 14.1, "mean_absolute_difference_in_changes_between_members_as_percent_of_their_mean_size": 37.2}, "HSE06 against r²SCAN+rVV10": {"on_each_member's_sign": {"agree": 2, "disagree": 0}, "on_each_pair's_order": {"agree": 1, "disagree": 0}, "mean_difference": 0.363, "mean_absolute_difference_as_percent_of_the_mean_size": 14.0, "mean_absolute_difference_in_changes_between_members_as_percent_of_their_mean_size": 38.3}}}, {"quantity": "the mean surface energy of its two faces, against free NH3 at 0 K, in J/m²", "methods_and_checks": ["Single points, in VASP unless another code is named, on r²SCAN+rVV10 structures that the learned potential PET-MAD searched, at 0 K with static nuclei. One-shot HSE06 is HSE06's energy and levels on r²SCAN+rVV10's orbitals, without self-consistency. r²SCAN+rVV10's adsorption energies of water, with no vibrations, against 10 heats measured on oxides' powders: 39% off on average (our mark is 25%), and 10 are too large in size; the changes between them are 59% off (mark 50%), and 26 of 33 go the right way. This missed our marks. r²SCAN+rVV10's adsorption energies of water and ammonia, with no vibrations, against 6 from thermal desorption off single faces of TiO2 and MgO: 24% off on average (our mark is 25%), and 5 are too large in size; the changes between them are 40% off (mark 50%), and 6 of 6 go the right way. This met our marks. r²SCAN+rVV10's surface energies with water, against 7 measured on powders: 62% off on average (our mark is 25%), and 0 are too large in size; the changes between them are 92% off (mark 50%), and 13 of 17 go the right way. This missed our marks. A search with twice the effort, from another seed, found a lower form, by over 0.02 J/m², in 3 of 34 films with an ending or moved ions that keep their phase. The largest gain was 0.09 J/m², or 8% of their mean surface energy. The records give the forms so found, but a film with no such start may have missed as much."], "members": [{"member": "1 × (NH3 taken up) on each face", "note": "A film that we count as having left this phase is 0.67 J/m² lower in r²SCAN+rVV10. Any faces with which it leaves its phase are passed over, so its faces needn't be those that it has at other thicknesses. The bare film that its change counts from is only metastable, 0.64 J/m² over one that has left the phase, in r²SCAN+rVV10.", "r²SCAN+rVV10": 1.359, "r²SCAN": 1.218, "PBEsol": 1.112, "LDA": 1.088, "one-shot HSE06": 1.181, "HSE06": 1.175}, {"member": "2 × (NH3 taken up) on each face", "note": "A film that we count as having left this phase is 0.71 J/m² lower in r²SCAN+rVV10. The first empty level of the film lies so near the vacuum's that it may be a state of the vacuum. Any faces with which it leaves its phase are passed over, so its faces needn't be those that it has at other thicknesses. The bare film that its change counts from is only metastable, 0.64 J/m² over one that has left the phase, in r²SCAN+rVV10.", "r²SCAN+rVV10": 0.925, "r²SCAN": 0.889, "PBEsol": 0.767, "LDA": 0.558, "one-shot HSE06": 1.008, "HSE06": 1.0}], "agreement": {"margin": 0.02, "all methods": {"on_each_member's_sign": {"agree": 2, "disagree": 0}, "on_each_pair's_order": {"agree": 1, "disagree": 0}}, "r²SCAN against r²SCAN+rVV10": {"on_each_member's_sign": {"agree": 2, "disagree": 0}, "on_each_pair's_order": {"agree": 1, "disagree": 0}, "mean_difference": -0.0885, "mean_absolute_difference_as_percent_of_the_mean_size": 7.7, "mean_absolute_difference_in_changes_between_members_as_percent_of_their_mean_size": 24.2}, "PBEsol against r²SCAN+rVV10": {"on_each_member's_sign": {"agree": 2, "disagree": 0}, "on_each_pair's_order": {"agree": 1, "disagree": 0}, "mean_difference": -0.202, "mean_absolute_difference_as_percent_of_the_mean_size": 17.7, "mean_absolute_difference_in_changes_between_members_as_percent_of_their_mean_size": 20.5}, "LDA against r²SCAN+rVV10": {"on_each_member's_sign": {"agree": 2, "disagree": 0}, "on_each_pair's_order": {"agree": 1, "disagree": 0}, "mean_difference": -0.319, "mean_absolute_difference_as_percent_of_the_mean_size": 27.9, "mean_absolute_difference_in_changes_between_members_as_percent_of_their_mean_size": 22.1}, "one-shot HSE06 against r²SCAN+rVV10": {"on_each_member's_sign": {"agree": 2, "disagree": 0}, "on_each_pair's_order": {"agree": 1, "disagree": 0}, "mean_difference": -0.0475, "mean_absolute_difference_as_percent_of_the_mean_size": 11.4, "mean_absolute_difference_in_changes_between_members_as_percent_of_their_mean_size": 60.1}, "HSE06 against r²SCAN+rVV10": {"on_each_member's_sign": {"agree": 2, "disagree": 0}, "on_each_pair's_order": {"agree": 1, "disagree": 0}, "mean_difference": -0.0545, "mean_absolute_difference_as_percent_of_the_mean_size": 11.3, "mean_absolute_difference_in_changes_between_members_as_percent_of_their_mean_size": 59.7}}}, {"quantity": "the film's energy over the compound's usual crystal, against free NH3 at 0 K, in meV per cation", "methods_and_checks": ["Single points, in VASP unless another code is named, on r²SCAN+rVV10 structures that the learned potential PET-MAD searched, at 0 K with static nuclei. One-shot HSE06 is HSE06's energy and levels on r²SCAN+rVV10's orbitals, without self-consistency. r²SCAN+rVV10's adsorption energies of water, with no vibrations, against 10 heats measured on oxides' powders: 39% off on average (our mark is 25%), and 10 are too large in size; the changes between them are 59% off (mark 50%), and 26 of 33 go the right way. This missed our marks. r²SCAN+rVV10's adsorption energies of water and ammonia, with no vibrations, against 6 from thermal desorption off single faces of TiO2 and MgO: 24% off on average (our mark is 25%), and 5 are too large in size; the changes between them are 40% off (mark 50%), and 6 of 6 go the right way. This met our marks. r²SCAN+rVV10's surface energies with water, against 7 measured on powders: 62% off on average (our mark is 25%), and 0 are too large in size; the changes between them are 92% off (mark 50%), and 13 of 17 go the right way. This missed our marks. A search with twice the effort, from another seed, found a lower form, by over 0.02 J/m², in 3 of 34 films with an ending or moved ions that keep their phase. The largest gain was 0.09 J/m², or 8% of their mean surface energy. The records give the forms so found, but a film with no such start may have missed as much."], "members": [{"member": "1 × (NH3 taken up) on each face", "note": "A film that we count as having left this phase is 0.67 J/m² lower in r²SCAN+rVV10. Any faces with which it leaves its phase are passed over, so its faces needn't be those that it has at other thicknesses. The bare film that its change counts from is only metastable, 0.64 J/m² over one that has left the phase, in r²SCAN+rVV10.", "r²SCAN+rVV10": 465.7, "r²SCAN": 446.5, "PBEsol": 410.0, "LDA": 381.4, "one-shot HSE06": 448.1, "HSE06": 445.5}, {"member": "2 × (NH3 taken up) on each face", "note": "A film that we count as having left this phase is 0.71 J/m² lower in r²SCAN+rVV10. The first empty level of the film lies so near the vacuum's that it may be a state of the vacuum. Any faces with which it leaves its phase are passed over, so its faces needn't be those that it has at other thicknesses. The bare film that its change counts from is only metastable, 0.64 J/m² over one that has left the phase, in r²SCAN+rVV10.", "r²SCAN+rVV10": 347.2, "r²SCAN": 356.6, "PBEsol": 315.9, "LDA": 236.9, "one-shot HSE06": 400.8, "HSE06": 397.7}], "agreement": {"margin": 3.0, "all methods": {"on_each_member's_sign": {"agree": 2, "disagree": 0}, "on_each_pair's_order": {"agree": 1, "disagree": 0}}, "r²SCAN against r²SCAN+rVV10": {"on_each_member's_sign": {"agree": 2, "disagree": 0}, "on_each_pair's_order": {"agree": 1, "disagree": 0}, "mean_difference": -4.9, "mean_absolute_difference_as_percent_of_the_mean_size": 3.5, "mean_absolute_difference_in_changes_between_members_as_percent_of_their_mean_size": 24.1}, "PBEsol against r²SCAN+rVV10": {"on_each_member's_sign": {"agree": 2, "disagree": 0}, "on_each_pair's_order": {"agree": 1, "disagree": 0}, "mean_difference": -43.5, "mean_absolute_difference_as_percent_of_the_mean_size": 10.7, "mean_absolute_difference_in_changes_between_members_as_percent_of_their_mean_size": 20.6}, "LDA against r²SCAN+rVV10": {"on_each_member's_sign": {"agree": 2, "disagree": 0}, "on_each_pair's_order": {"agree": 1, "disagree": 0}, "mean_difference": -97.3, "mean_absolute_difference_as_percent_of_the_mean_size": 23.9, "mean_absolute_difference_in_changes_between_members_as_percent_of_their_mean_size": 21.9}, "one-shot HSE06 against r²SCAN+rVV10": {"on_each_member's_sign": {"agree": 2, "disagree": 0}, "on_each_pair's_order": {"agree": 1, "disagree": 0}, "mean_difference": 18.0, "mean_absolute_difference_as_percent_of_the_mean_size": 8.8, "mean_absolute_difference_in_changes_between_members_as_percent_of_their_mean_size": 60.1}, "HSE06 against r²SCAN+rVV10": {"on_each_member's_sign": {"agree": 2, "disagree": 0}, "on_each_pair's_order": {"agree": 1, "disagree": 0}, "mean_difference": 15.2, "mean_absolute_difference_as_percent_of_the_mean_size": 8.7, "mean_absolute_difference_in_changes_between_members_as_percent_of_their_mean_size": 59.7}}}, {"quantity": "the energy of the change from the bare film, against free NH3 at 0 K, in eV for each (NH3 taken up)", "methods_and_checks": ["Single points, in VASP unless another code is named, on r²SCAN+rVV10 structures that the learned potential PET-MAD searched, at 0 K with static nuclei. One-shot HSE06 is HSE06's energy and levels on r²SCAN+rVV10's orbitals, without self-consistency. r²SCAN+rVV10's adsorption energies of water, with no vibrations, against 10 heats measured on oxides' powders: 39% off on average (our mark is 25%), and 10 are too large in size; the changes between them are 59% off (mark 50%), and 26 of 33 go the right way. This missed our marks. r²SCAN+rVV10's adsorption energies of water and ammonia, with no vibrations, against 6 from thermal desorption off single faces of TiO2 and MgO: 24% off on average (our mark is 25%), and 5 are too large in size; the changes between them are 40% off (mark 50%), and 6 of 6 go the right way. This met our marks. r²SCAN+rVV10's surface energies with water, against 7 measured on powders: 62% off on average (our mark is 25%), and 0 are too large in size; the changes between them are 92% off (mark 50%), and 13 of 17 go the right way. This missed our marks. A search with twice the effort, from another seed, found a lower form, by over 0.02 J/m², in 3 of 34 films with an ending or moved ions that keep their phase. The largest gain was 0.09 J/m², or 8% of their mean surface energy. The records give the forms so found, but a film with no such start may have missed as much."], "members": [{"member": "1 × (NH3 taken up) on each face", "note": "A film that we count as having left this phase is 0.67 J/m² lower in r²SCAN+rVV10. Any faces with which it leaves its phase are passed over, so its faces needn't be those that it has at other thicknesses. The bare film that its change counts from is only metastable, 0.64 J/m² over one that has left the phase, in r²SCAN+rVV10.", "r²SCAN+rVV10": -1.364, "r²SCAN": -1.148, "PBEsol": -1.228, "LDA": -1.802, "one-shot HSE06": -1.034, "HSE06": -1.04}, {"member": "2 × (NH3 taken up) on each face", "note": "A film that we count as having left this phase is 0.71 J/m² lower in r²SCAN+rVV10. The first empty level of the film lies so near the vacuum's that it may be a state of the vacuum. Any faces with which it leaves its phase are passed over, so its faces needn't be those that it has at other thicknesses. The bare film that its change counts from is only metastable, 0.64 J/m² over one that has left the phase, in r²SCAN+rVV10.", "r²SCAN+rVV10": -1.038, "r²SCAN": -0.844, "PBEsol": -0.897, "LDA": -1.335, "one-shot HSE06": -0.659, "HSE06": -0.664}], "agreement": {"margin": 0.03, "all methods": {"on_each_member's_sign": {"agree": 2, "disagree": 0}, "on_each_pair's_order": {"agree": 1, "disagree": 0}}, "r²SCAN against r²SCAN+rVV10": {"on_each_member's_sign": {"agree": 2, "disagree": 0}, "on_each_pair's_order": {"agree": 1, "disagree": 0}, "mean_difference": 0.205, "mean_absolute_difference_as_percent_of_the_mean_size": 17.1, "mean_absolute_difference_in_changes_between_members_as_percent_of_their_mean_size": 6.7}, "PBEsol against r²SCAN+rVV10": {"on_each_member's_sign": {"agree": 2, "disagree": 0}, "on_each_pair's_order": {"agree": 1, "disagree": 0}, "mean_difference": 0.139, "mean_absolute_difference_as_percent_of_the_mean_size": 11.5, "mean_absolute_difference_in_changes_between_members_as_percent_of_their_mean_size": 1.5}, "LDA against r²SCAN+rVV10": {"on_each_member's_sign": {"agree": 2, "disagree": 0}, "on_each_pair's_order": {"agree": 1, "disagree": 0}, "mean_difference": -0.367, "mean_absolute_difference_as_percent_of_the_mean_size": 30.6, "mean_absolute_difference_in_changes_between_members_as_percent_of_their_mean_size": 43.3}, "one-shot HSE06 against r²SCAN+rVV10": {"on_each_member's_sign": {"agree": 2, "disagree": 0}, "on_each_pair's_order": {"agree": 1, "disagree": 0}, "mean_difference": 0.355, "mean_absolute_difference_as_percent_of_the_mean_size": 29.5, "mean_absolute_difference_in_changes_between_members_as_percent_of_their_mean_size": 15.0}, "HSE06 against r²SCAN+rVV10": {"on_each_member's_sign": {"agree": 2, "disagree": 0}, "on_each_pair's_order": {"agree": 1, "disagree": 0}, "mean_difference": 0.349, "mean_absolute_difference_as_percent_of_the_mean_size": 29.1, "mean_absolute_difference_in_changes_between_members_as_percent_of_their_mean_size": 15.3}}}, {"quantity": "the mean surface energy of its two faces, against free HF and H2O at 0 K, in J/m²", "methods_and_checks": ["Single points, in VASP unless another code is named, on r²SCAN+rVV10 structures that the learned potential PET-MAD searched, at 0 K with static nuclei. One-shot HSE06 is HSE06's energy and levels on r²SCAN+rVV10's orbitals, without self-consistency. It hasn't been checked against measurements. A search with twice the effort, from another seed, found a lower form, by over 0.02 J/m², in 3 of 34 films with an ending or moved ions that keep their phase. The largest gain was 0.09 J/m², or 8% of their mean surface energy. The records give the forms so found, but a film with no such start may have missed as much."], "members": [{"member": "1 × (O replaced by 2 F) on each face", "note": "A film that we count as having left this phase is 0.67 J/m² lower in r²SCAN+rVV10. Any faces with which it leaves its phase are passed over, so its faces needn't be those that it has at other thicknesses. The bare film that its change counts from is only metastable, 0.64 J/m² over one that has left the phase, in r²SCAN+rVV10.", "r²SCAN+rVV10": 0.47, "r²SCAN": 0.255, "PBEsol": 0.326, "LDA": 0.411, "one-shot HSE06": 0.263, "HSE06": 0.259}, {"member": "2 × (O replaced by 2 F) on each face", "note": "A film that we count as having left this phase is 0.22 J/m² lower in r²SCAN+rVV10. Any faces with which it leaves its phase are passed over, so its faces needn't be those that it has at other thicknesses. The bare film that its change counts from is only metastable, 0.64 J/m² over one that has left the phase, in r²SCAN+rVV10.", "r²SCAN+rVV10": -1.367, "r²SCAN": -1.516, "PBEsol": -1.253, "LDA": -1.408, "one-shot HSE06": -1.362, "HSE06": -1.364}], "agreement": {"margin": 0.02, "all methods": {"on_each_member's_sign": {"agree": 2, "disagree": 0}, "on_each_pair's_order": {"agree": 1, "disagree": 0}}, "r²SCAN against r²SCAN+rVV10": {"on_each_member's_sign": {"agree": 2, "disagree": 0}, "on_each_pair's_order": {"agree": 1, "disagree": 0}, "mean_difference": -0.182, "mean_absolute_difference_as_percent_of_the_mean_size": 19.8, "mean_absolute_difference_in_changes_between_members_as_percent_of_their_mean_size": 3.6}, "PBEsol against r²SCAN+rVV10": {"on_each_member's_sign": {"agree": 2, "disagree": 0}, "on_each_pair's_order": {"agree": 1, "disagree": 0}, "mean_difference": -0.015, "mean_absolute_difference_as_percent_of_the_mean_size": 14.0, "mean_absolute_difference_in_changes_between_members_as_percent_of_their_mean_size": 14.0}, "LDA against r²SCAN+rVV10": {"on_each_member's_sign": {"agree": 2, "disagree": 0}, "on_each_pair's_order": {"agree": 1, "disagree": 0}, "mean_difference": -0.05, "mean_absolute_difference_as_percent_of_the_mean_size": 5.4, "mean_absolute_difference_in_changes_between_members_as_percent_of_their_mean_size": 1.0}, "one-shot HSE06 against r²SCAN+rVV10": {"on_each_member's_sign": {"agree": 2, "disagree": 0}, "on_each_pair's_order": {"agree": 1, "disagree": 0}, "mean_difference": -0.101, "mean_absolute_difference_as_percent_of_the_mean_size": 11.5, "mean_absolute_difference_in_changes_between_members_as_percent_of_their_mean_size": 11.5}, "HSE06 against r²SCAN+rVV10": {"on_each_member's_sign": {"agree": 2, "disagree": 0}, "on_each_pair's_order": {"agree": 1, "disagree": 0}, "mean_difference": -0.104, "mean_absolute_difference_as_percent_of_the_mean_size": 11.6, "mean_absolute_difference_in_changes_between_members_as_percent_of_their_mean_size": 11.6}}}, {"quantity": "the film's energy over the compound's usual crystal, against free HF and H2O at 0 K, in meV per cation", "methods_and_checks": ["Single points, in VASP unless another code is named, on r²SCAN+rVV10 structures that the learned potential PET-MAD searched, at 0 K with static nuclei. One-shot HSE06 is HSE06's energy and levels on r²SCAN+rVV10's orbitals, without self-consistency. It hasn't been checked against measurements. A search with twice the effort, from another seed, found a lower form, by over 0.02 J/m², in 3 of 34 films with an ending or moved ions that keep their phase. The largest gain was 0.09 J/m², or 8% of their mean surface energy. The records give the forms so found, but a film with no such start may have missed as much."], "members": [{"member": "1 × (O replaced by 2 F) on each face", "note": "A film that we count as having left this phase is 0.67 J/m² lower in r²SCAN+rVV10. Any faces with which it leaves its phase are passed over, so its faces needn't be those that it has at other thicknesses. The bare film that its change counts from is only metastable, 0.64 J/m² over one that has left the phase, in r²SCAN+rVV10.", "r²SCAN+rVV10": 223.1, "r²SCAN": 183.7, "PBEsol": 195.6, "LDA": 196.9, "one-shot HSE06": 197.6, "HSE06": 195.5}, {"member": "2 × (O replaced by 2 F) on each face", "note": "A film that we count as having left this phase is 0.22 J/m² lower in r²SCAN+rVV10. Any faces with which it leaves its phase are passed over, so its faces needn't be those that it has at other thicknesses. The bare film that its change counts from is only metastable, 0.64 J/m² over one that has left the phase, in r²SCAN+rVV10.", "r²SCAN+rVV10": -278.0, "r²SCAN": -299.4, "PBEsol": -235.2, "LDA": -299.3, "one-shot HSE06": -245.7, "HSE06": -247.2}], "agreement": {"margin": 3.0, "all methods": {"on_each_member's_sign": {"agree": 2, "disagree": 0}, "on_each_pair's_order": {"agree": 1, "disagree": 0}}, "r²SCAN against r²SCAN+rVV10": {"on_each_member's_sign": {"agree": 2, "disagree": 0}, "on_each_pair's_order": {"agree": 1, "disagree": 0}, "mean_difference": -30.4, "mean_absolute_difference_as_percent_of_the_mean_size": 12.1, "mean_absolute_difference_in_changes_between_members_as_percent_of_their_mean_size": 3.6}, "PBEsol against r²SCAN+rVV10": {"on_each_member's_sign": {"agree": 2, "disagree": 0}, "on_each_pair's_order": {"agree": 1, "disagree": 0}, "mean_difference": 7.65, "mean_absolute_difference_as_percent_of_the_mean_size": 14.0, "mean_absolute_difference_in_changes_between_members_as_percent_of_their_mean_size": 14.0}, "LDA against r²SCAN+rVV10": {"on_each_member's_sign": {"agree": 2, "disagree": 0}, "on_each_pair's_order": {"agree": 1, "disagree": 0}, "mean_difference": -23.8, "mean_absolute_difference_as_percent_of_the_mean_size": 9.5, "mean_absolute_difference_in_changes_between_members_as_percent_of_their_mean_size": 1.0}, "one-shot HSE06 against r²SCAN+rVV10": {"on_each_member's_sign": {"agree": 2, "disagree": 0}, "on_each_pair's_order": {"agree": 1, "disagree": 0}, "mean_difference": 3.4, "mean_absolute_difference_as_percent_of_the_mean_size": 11.5, "mean_absolute_difference_in_changes_between_members_as_percent_of_their_mean_size": 11.5}, "HSE06 against r²SCAN+rVV10": {"on_each_member's_sign": {"agree": 2, "disagree": 0}, "on_each_pair's_order": {"agree": 1, "disagree": 0}, "mean_difference": 1.6, "mean_absolute_difference_as_percent_of_the_mean_size": 11.7, "mean_absolute_difference_in_changes_between_members_as_percent_of_their_mean_size": 11.7}}}, {"quantity": "the energy of the change from the bare film, against free HF and H2O at 0 K, in eV for each (O replaced by 2 F)", "methods_and_checks": ["Single points, in VASP unless another code is named, on r²SCAN+rVV10 structures that the learned potential PET-MAD searched, at 0 K with static nuclei. One-shot HSE06 is HSE06's energy and levels on r²SCAN+rVV10's orbitals, without self-consistency. It hasn't been checked against measurements. A search with twice the effort, from another seed, found a lower form, by over 0.02 J/m², in 3 of 34 films with an ending or moved ions that keep their phase. The largest gain was 0.09 J/m², or 8% of their mean surface energy. The records give the forms so found, but a film with no such start may have missed as much."], "members": [{"member": "1 × (O replaced by 2 F) on each face", "note": "A film that we count as having left this phase is 0.67 J/m² lower in r²SCAN+rVV10. Any faces with which it leaves its phase are passed over, so its faces needn't be those that it has at other thicknesses. The bare film that its change counts from is only metastable, 0.64 J/m² over one that has left the phase, in r²SCAN+rVV10.", "r²SCAN+rVV10": -2.819, "r²SCAN": -2.725, "PBEsol": -2.515, "LDA": -2.909, "one-shot HSE06": -2.537, "HSE06": -2.54}, {"member": "2 × (O replaced by 2 F) on each face", "note": "A film that we count as having left this phase is 0.22 J/m² lower in r²SCAN+rVV10. Any faces with which it leaves its phase are passed over, so its faces needn't be those that it has at other thicknesses. The bare film that its change counts from is only metastable, 0.64 J/m² over one that has left the phase, in r²SCAN+rVV10.", "r²SCAN+rVV10": -2.913, "r²SCAN": -2.812, "PBEsol": -2.55, "LDA": -2.943, "one-shot HSE06": -2.599, "HSE06": -2.598}], "agreement": {"margin": 0.03, "all methods": {"on_each_member's_sign": {"agree": 2, "disagree": 0}, "on_each_pair's_order": {"agree": 1, "disagree": 0}}, "r²SCAN against r²SCAN+rVV10": {"on_each_member's_sign": {"agree": 2, "disagree": 0}, "on_each_pair's_order": {"agree": 1, "disagree": 0}, "mean_difference": 0.0975, "mean_absolute_difference_as_percent_of_the_mean_size": 3.4, "mean_absolute_difference_in_changes_between_members_as_percent_of_their_mean_size": 7.4}, "PBEsol against r²SCAN+rVV10": {"on_each_member's_sign": {"agree": 2, "disagree": 0}, "on_each_pair's_order": {"agree": 1, "disagree": 0}, "mean_difference": 0.333, "mean_absolute_difference_as_percent_of_the_mean_size": 11.6, "mean_absolute_difference_in_changes_between_members_as_percent_of_their_mean_size": 62.8}, "LDA against r²SCAN+rVV10": {"on_each_member's_sign": {"agree": 2, "disagree": 0}, "on_each_pair's_order": {"agree": 1, "disagree": 0}, "mean_difference": -0.06, "mean_absolute_difference_as_percent_of_the_mean_size": 2.1, "mean_absolute_difference_in_changes_between_members_as_percent_of_their_mean_size": 63.8}, "one-shot HSE06 against r²SCAN+rVV10": {"on_each_member's_sign": {"agree": 2, "disagree": 0}, "on_each_pair's_order": {"agree": 1, "disagree": 0}, "mean_difference": 0.298, "mean_absolute_difference_as_percent_of_the_mean_size": 10.4, "mean_absolute_difference_in_changes_between_members_as_percent_of_their_mean_size": 34.0}, "HSE06 against r²SCAN+rVV10": {"on_each_member's_sign": {"agree": 2, "disagree": 0}, "on_each_pair's_order": {"agree": 1, "disagree": 0}, "mean_difference": 0.297, "mean_absolute_difference_as_percent_of_the_mean_size": 10.4, "mean_absolute_difference_in_changes_between_members_as_percent_of_their_mean_size": 38.3}}}, {"quantity": "the mean surface energy of its two faces, against free NH3 and H2O at 0 K, in J/m²", "methods_and_checks": ["Single points, in VASP unless another code is named, on r²SCAN+rVV10 structures that the learned potential PET-MAD searched, at 0 K with static nuclei. One-shot HSE06 is HSE06's energy and levels on r²SCAN+rVV10's orbitals, without self-consistency. It hasn't been checked against measurements. A search with twice the effort, from another seed, found a lower form, by over 0.02 J/m², in 3 of 34 films with an ending or moved ions that keep their phase. The largest gain was 0.09 J/m², or 8% of their mean surface energy. The records give the forms so found, but a film with no such start may have missed as much."], "members": [{"member": "1 × (O replaced by NH) on each face", "note": "A film that we count as having left this phase is 0.51 J/m² lower in r²SCAN+rVV10. Any faces with which it leaves its phase are passed over, so its faces needn't be those that it has at other thicknesses. The bare film that its change counts from is only metastable, 0.64 J/m² over one that has left the phase, in r²SCAN+rVV10.", "r²SCAN+rVV10": 2.73, "r²SCAN": 2.477, "PBEsol": 2.375, "LDA": 2.683, "one-shot HSE06": 2.318, "HSE06": 2.317}, {"member": "2 × (O replaced by NH) on each face", "note": "A film that we count as having left this phase is 0.40 J/m² lower in r²SCAN+rVV10. Any faces with which it leaves its phase are passed over, so its faces needn't be those that it has at other thicknesses. The bare film that its change counts from is only metastable, 0.64 J/m² over one that has left the phase, in r²SCAN+rVV10.", "r²SCAN+rVV10": 3.27, "r²SCAN": 3.046, "PBEsol": 2.815, "LDA": 3.097, "one-shot HSE06": 2.79, "HSE06": 2.787}, {"member": "1 × (3 O replaced by 2 N) on each face", "note": "A film that we count as having left this phase is 0.48 J/m² lower in r²SCAN+rVV10. Any faces with which it leaves its phase are passed over, so its faces needn't be those that it has at other thicknesses. The like films of HfO2 and ZrO2 take a lower and more distorted form, with which this one fails our marks. The bare film that its change counts from is only metastable, 0.64 J/m² over one that has left the phase, in r²SCAN+rVV10.", "r²SCAN+rVV10": 5.396, "r²SCAN": 5.072, "PBEsol": 4.634, "LDA": 5.158, "one-shot HSE06": 4.644, "HSE06": 4.642}], "agreement": {"margin": 0.02, "all methods": {"on_each_member's_sign": {"agree": 3, "disagree": 0}, "on_each_pair's_order": {"agree": 3, "disagree": 0}}, "r²SCAN against r²SCAN+rVV10": {"on_each_member's_sign": {"agree": 3, "disagree": 0}, "on_each_pair's_order": {"agree": 3, "disagree": 0}, "mean_difference": -0.267, "mean_absolute_difference_as_percent_of_the_mean_size": 7.0, "mean_absolute_difference_in_changes_between_members_as_percent_of_their_mean_size": 3.8}, "PBEsol against r²SCAN+rVV10": {"on_each_member's_sign": {"agree": 3, "disagree": 0}, "on_each_pair's_order": {"agree": 3, "disagree": 0}, "mean_difference": -0.524, "mean_absolute_difference_as_percent_of_the_mean_size": 13.8, "mean_absolute_difference_in_changes_between_members_as_percent_of_their_mean_size": 15.3}, "LDA against r²SCAN+rVV10": {"on_each_member's_sign": {"agree": 3, "disagree": 0}, "on_each_pair's_order": {"agree": 3, "disagree": 0}, "mean_difference": -0.153, "mean_absolute_difference_as_percent_of_the_mean_size": 4.0, "mean_absolute_difference_in_changes_between_members_as_percent_of_their_mean_size": 7.2}, "one-shot HSE06 against r²SCAN+rVV10": {"on_each_member's_sign": {"agree": 3, "disagree": 0}, "on_each_pair's_order": {"agree": 3, "disagree": 0}, "mean_difference": -0.548, "mean_absolute_difference_as_percent_of_the_mean_size": 14.4, "mean_absolute_difference_in_changes_between_members_as_percent_of_their_mean_size": 12.8}, "HSE06 against r²SCAN+rVV10": {"on_each_member's_sign": {"agree": 3, "disagree": 0}, "on_each_pair's_order": {"agree": 3, "disagree": 0}, "mean_difference": -0.55, "mean_absolute_difference_as_percent_of_the_mean_size": 14.5, "mean_absolute_difference_in_changes_between_members_as_percent_of_their_mean_size": 12.8}}}, {"quantity": "the film's energy over the compound's usual crystal, against free NH3 and H2O at 0 K, in meV per cation", "methods_and_checks": ["Single points, in VASP unless another code is named, on r²SCAN+rVV10 structures that the learned potential PET-MAD searched, at 0 K with static nuclei. One-shot HSE06 is HSE06's energy and levels on r²SCAN+rVV10's orbitals, without self-consistency. It hasn't been checked against measurements. A search with twice the effort, from another seed, found a lower form, by over 0.02 J/m², in 3 of 34 films with an ending or moved ions that keep their phase. The largest gain was 0.09 J/m², or 8% of their mean surface energy. The records give the forms so found, but a film with no such start may have missed as much."], "members": [{"member": "1 × (O replaced by NH) on each face", "note": "A film that we count as having left this phase is 0.51 J/m² lower in r²SCAN+rVV10. Any faces with which it leaves its phase are passed over, so its faces needn't be those that it has at other thicknesses. The bare film that its change counts from is only metastable, 0.64 J/m² over one that has left the phase, in r²SCAN+rVV10.", "r²SCAN+rVV10": 839.8, "r²SCAN": 789.9, "PBEsol": 754.6, "LDA": 816.7, "one-shot HSE06": 758.2, "HSE06": 757.0}, {"member": "2 × (O replaced by NH) on each face", "note": "A film that we count as having left this phase is 0.40 J/m² lower in r²SCAN+rVV10. Any faces with which it leaves its phase are passed over, so its faces needn't be those that it has at other thicknesses. The bare film that its change counts from is only metastable, 0.64 J/m² over one that has left the phase, in r²SCAN+rVV10.", "r²SCAN+rVV10": 987.1, "r²SCAN": 945.2, "PBEsol": 874.6, "LDA": 929.7, "one-shot HSE06": 887.0, "HSE06": 885.3}, {"member": "1 × (3 O replaced by 2 N) on each face", "note": "A film that we count as having left this phase is 0.48 J/m² lower in r²SCAN+rVV10. Any faces with which it leaves its phase are passed over, so its faces needn't be those that it has at other thicknesses. The like films of HfO2 and ZrO2 take a lower and more distorted form, with which this one fails our marks. The bare film that its change counts from is only metastable, 0.64 J/m² over one that has left the phase, in r²SCAN+rVV10.", "r²SCAN+rVV10": 1566.9, "r²SCAN": 1497.9, "PBEsol": 1370.8, "LDA": 1491.8, "one-shot HSE06": 1392.9, "HSE06": 1391.3}], "agreement": {"margin": 3.0, "all methods": {"on_each_member's_sign": {"agree": 3, "disagree": 0}, "on_each_pair's_order": {"agree": 3, "disagree": 0}}, "r²SCAN against r²SCAN+rVV10": {"on_each_member's_sign": {"agree": 3, "disagree": 0}, "on_each_pair's_order": {"agree": 3, "disagree": 0}, "mean_difference": -53.6, "mean_absolute_difference_as_percent_of_the_mean_size": 4.7, "mean_absolute_difference_in_changes_between_members_as_percent_of_their_mean_size": 3.7}, "PBEsol against r²SCAN+rVV10": {"on_each_member's_sign": {"agree": 3, "disagree": 0}, "on_each_pair's_order": {"agree": 3, "disagree": 0}, "mean_difference": -131.0, "mean_absolute_difference_as_percent_of_the_mean_size": 11.6, "mean_absolute_difference_in_changes_between_members_as_percent_of_their_mean_size": 15.3}, "LDA against r²SCAN+rVV10": {"on_each_member's_sign": {"agree": 3, "disagree": 0}, "on_each_pair's_order": {"agree": 3, "disagree": 0}, "mean_difference": -51.9, "mean_absolute_difference_as_percent_of_the_mean_size": 4.6, "mean_absolute_difference_in_changes_between_members_as_percent_of_their_mean_size": 7.2}, "one-shot HSE06 against r²SCAN+rVV10": {"on_each_member's_sign": {"agree": 3, "disagree": 0}, "on_each_pair's_order": {"agree": 3, "disagree": 0}, "mean_difference": -119.0, "mean_absolute_difference_as_percent_of_the_mean_size": 10.5, "mean_absolute_difference_in_changes_between_members_as_percent_of_their_mean_size": 12.7}, "HSE06 against r²SCAN+rVV10": {"on_each_member's_sign": {"agree": 3, "disagree": 0}, "on_each_pair's_order": {"agree": 3, "disagree": 0}, "mean_difference": -120.0, "mean_absolute_difference_as_percent_of_the_mean_size": 10.6, "mean_absolute_difference_in_changes_between_members_as_percent_of_their_mean_size": 12.8}}}, {"quantity": "the energy of the change from the bare film, against free NH3 and H2O at 0 K, in eV for each (O replaced by NH)", "methods_and_checks": ["Single points, in VASP unless another code is named, on r²SCAN+rVV10 structures that the learned potential PET-MAD searched, at 0 K with static nuclei. One-shot HSE06 is HSE06's energy and levels on r²SCAN+rVV10's orbitals, without self-consistency. It hasn't been checked against measurements. A search with twice the effort, from another seed, found a lower form, by over 0.02 J/m², in 3 of 34 films with an ending or moved ions that keep their phase. The largest gain was 0.09 J/m², or 8% of their mean surface energy. The records give the forms so found, but a film with no such start may have missed as much."], "members": [{"member": "1 × (O replaced by NH) on each face", "note": "A film that we count as having left this phase is 0.51 J/m² lower in r²SCAN+rVV10. Any faces with which it leaves its phase are passed over, so its faces needn't be those that it has at other thicknesses. The bare film that its change counts from is only metastable, 0.64 J/m² over one that has left the phase, in r²SCAN+rVV10.", "r²SCAN+rVV10": 0.88, "r²SCAN": 0.912, "PBEsol": 0.839, "LDA": 0.81, "one-shot HSE06": 0.826, "HSE06": 0.829}, {"member": "2 × (O replaced by NH) on each face", "note": "A film that we count as having left this phase is 0.40 J/m² lower in r²SCAN+rVV10. Any faces with which it leaves its phase are passed over, so its faces needn't be those that it has at other thicknesses. The bare film that its change counts from is only metastable, 0.64 J/m² over one that has left the phase, in r²SCAN+rVV10.", "r²SCAN+rVV10": 0.882, "r²SCAN": 0.922, "PBEsol": 0.779, "LDA": 0.744, "one-shot HSE06": 0.8, "HSE06": 0.799}], "agreement": {"margin": 0.03, "all methods": {"on_each_member's_sign": {"agree": 2, "disagree": 0}, "on_each_pair's_order": {"agree": 0, "disagree": 0, "too_close_to_tell": 1}}, "r²SCAN against r²SCAN+rVV10": {"on_each_member's_sign": {"agree": 2, "disagree": 0}, "on_each_pair's_order": {"agree": 0, "disagree": 0, "too_close_to_tell": 1}, "mean_difference": 0.036, "mean_absolute_difference_as_percent_of_the_mean_size": 4.1, "mean_absolute_difference_in_changes_between_members_as_percent_of_their_mean_size": null}, "PBEsol against r²SCAN+rVV10": {"on_each_member's_sign": {"agree": 2, "disagree": 0}, "on_each_pair's_order": {"agree": 0, "disagree": 0, "too_close_to_tell": 1}, "mean_difference": -0.072, "mean_absolute_difference_as_percent_of_the_mean_size": 8.2, "mean_absolute_difference_in_changes_between_members_as_percent_of_their_mean_size": null}, "LDA against r²SCAN+rVV10": {"on_each_member's_sign": {"agree": 2, "disagree": 0}, "on_each_pair's_order": {"agree": 0, "disagree": 0, "too_close_to_tell": 1}, "mean_difference": -0.104, "mean_absolute_difference_as_percent_of_the_mean_size": 11.8, "mean_absolute_difference_in_changes_between_members_as_percent_of_their_mean_size": null}, "one-shot HSE06 against r²SCAN+rVV10": {"on_each_member's_sign": {"agree": 2, "disagree": 0}, "on_each_pair's_order": {"agree": 0, "disagree": 0, "too_close_to_tell": 1}, "mean_difference": -0.068, "mean_absolute_difference_as_percent_of_the_mean_size": 7.7, "mean_absolute_difference_in_changes_between_members_as_percent_of_their_mean_size": null}, "HSE06 against r²SCAN+rVV10": {"on_each_member's_sign": {"agree": 2, "disagree": 0}, "on_each_pair's_order": {"agree": 0, "disagree": 0, "too_close_to_tell": 1}, "mean_difference": -0.067, "mean_absolute_difference_as_percent_of_the_mean_size": 7.6, "mean_absolute_difference_in_changes_between_members_as_percent_of_their_mean_size": null}}}, {"quantity": "the mean surface energy of its two faces, against free O2 at 0 K, in J/m²", "methods_and_checks": ["Single points, in VASP unless another code is named, on r²SCAN+rVV10 structures that the learned potential PET-MAD searched, at 0 K with static nuclei. One-shot HSE06 is HSE06's energy and levels on r²SCAN+rVV10's orbitals, without self-consistency. It hasn't been checked against measurements. A search with twice the effort, from another seed, found a lower form, by over 0.02 J/m², in 3 of 34 films with an ending or moved ions that keep their phase. The largest gain was 0.09 J/m², or 8% of their mean surface energy. The records give the forms so found, but a film with no such start may have missed as much."], "members": [{"member": "1 × (O added as a peroxide) on each face", "note": "A film that we count as having left this phase is 0.49 J/m² lower in r²SCAN+rVV10. Any faces with which it leaves its phase are passed over, so its faces needn't be those that it has at other thicknesses. The bare film that its change counts from is only metastable, 0.64 J/m² over one that has left the phase, in r²SCAN+rVV10.", "r²SCAN+rVV10": 2.038, "r²SCAN": 1.839, "PBEsol": 1.698, "LDA": 1.833, "one-shot HSE06": 1.829, "HSE06": 1.823}, {"member": "2 × (O added as a peroxide) on each face", "note": "A film that we count as having left this phase is 0.12 J/m² lower in r²SCAN+rVV10. Any faces with which it leaves its phase are passed over, so its faces needn't be those that it has at other thicknesses. The bare film that its change counts from is only metastable, 0.64 J/m² over one that has left the phase, in r²SCAN+rVV10.", "r²SCAN+rVV10": 1.98, "r²SCAN": 1.886, "PBEsol": 1.666, "LDA": 1.536, "one-shot HSE06": 2.012, "HSE06": 1.998}], "agreement": {"margin": 0.02, "all methods": {"on_each_member's_sign": {"agree": 2, "disagree": 0}, "on_each_pair's_order": {"agree": 0, "disagree": 1}}, "r²SCAN against r²SCAN+rVV10": {"on_each_member's_sign": {"agree": 2, "disagree": 0}, "on_each_pair's_order": {"agree": 0, "disagree": 1}, "mean_difference": -0.146, "mean_absolute_difference_as_percent_of_the_mean_size": 7.3, "mean_absolute_difference_in_changes_between_members_as_percent_of_their_mean_size": 181.0}, "PBEsol against r²SCAN+rVV10": {"on_each_member's_sign": {"agree": 2, "disagree": 0}, "on_each_pair's_order": {"agree": 1, "disagree": 0}, "mean_difference": -0.327, "mean_absolute_difference_as_percent_of_the_mean_size": 16.3, "mean_absolute_difference_in_changes_between_members_as_percent_of_their_mean_size": 44.8}, "LDA against r²SCAN+rVV10": {"on_each_member's_sign": {"agree": 2, "disagree": 0}, "on_each_pair's_order": {"agree": 1, "disagree": 0}, "mean_difference": -0.324, "mean_absolute_difference_as_percent_of_the_mean_size": 16.2, "mean_absolute_difference_in_changes_between_members_as_percent_of_their_mean_size": 412.1}, "one-shot HSE06 against r²SCAN+rVV10": {"on_each_member's_sign": {"agree": 2, "disagree": 0}, "on_each_pair's_order": {"agree": 0, "disagree": 1}, "mean_difference": -0.0885, "mean_absolute_difference_as_percent_of_the_mean_size": 6.0, "mean_absolute_difference_in_changes_between_members_as_percent_of_their_mean_size": 415.5}, "HSE06 against r²SCAN+rVV10": {"on_each_member's_sign": {"agree": 2, "disagree": 0}, "on_each_pair's_order": {"agree": 0, "disagree": 1}, "mean_difference": -0.0985, "mean_absolute_difference_as_percent_of_the_mean_size": 5.8, "mean_absolute_difference_in_changes_between_members_as_percent_of_their_mean_size": 401.7}}}, {"quantity": "the film's energy over the compound's usual crystal, against free O2 at 0 K, in meV per cation", "methods_and_checks": ["Single points, in VASP unless another code is named, on r²SCAN+rVV10 structures that the learned potential PET-MAD searched, at 0 K with static nuclei. One-shot HSE06 is HSE06's energy and levels on r²SCAN+rVV10's orbitals, without self-consistency. It hasn't been checked against measurements. A search with twice the effort, from another seed, found a lower form, by over 0.02 J/m², in 3 of 34 films with an ending or moved ions that keep their phase. The largest gain was 0.09 J/m², or 8% of their mean surface energy. The records give the forms so found, but a film with no such start may have missed as much."], "members": [{"member": "1 × (O added as a peroxide) on each face", "note": "A film that we count as having left this phase is 0.49 J/m² lower in r²SCAN+rVV10. Any faces with which it leaves its phase are passed over, so its faces needn't be those that it has at other thicknesses. The bare film that its change counts from is only metastable, 0.64 J/m² over one that has left the phase, in r²SCAN+rVV10.", "r²SCAN+rVV10": 650.9, "r²SCAN": 615.8, "PBEsol": 569.9, "LDA": 584.6, "one-shot HSE06": 624.8, "HSE06": 622.2}, {"member": "2 × (O added as a peroxide) on each face", "note": "A film that we count as having left this phase is 0.12 J/m² lower in r²SCAN+rVV10. Any faces with which it leaves its phase are passed over, so its faces needn't be those that it has at other thicknesses. The bare film that its change counts from is only metastable, 0.64 J/m² over one that has left the phase, in r²SCAN+rVV10.", "r²SCAN+rVV10": 635.1, "r²SCAN": 628.7, "PBEsol": 561.3, "LDA": 503.8, "one-shot HSE06": 674.9, "HSE06": 669.9}], "agreement": {"margin": 3.0, "all methods": {"on_each_member's_sign": {"agree": 2, "disagree": 0}, "on_each_pair's_order": {"agree": 0, "disagree": 1}}, "r²SCAN against r²SCAN+rVV10": {"on_each_member's_sign": {"agree": 2, "disagree": 0}, "on_each_pair's_order": {"agree": 0, "disagree": 1}, "mean_difference": -20.8, "mean_absolute_difference_as_percent_of_the_mean_size": 3.2, "mean_absolute_difference_in_changes_between_members_as_percent_of_their_mean_size": 181.6}, "PBEsol against r²SCAN+rVV10": {"on_each_member's_sign": {"agree": 2, "disagree": 0}, "on_each_pair's_order": {"agree": 1, "disagree": 0}, "mean_difference": -77.4, "mean_absolute_difference_as_percent_of_the_mean_size": 12.0, "mean_absolute_difference_in_changes_between_members_as_percent_of_their_mean_size": 45.6}, "LDA against r²SCAN+rVV10": {"on_each_member's_sign": {"agree": 2, "disagree": 0}, "on_each_pair's_order": {"agree": 1, "disagree": 0}, "mean_difference": -98.8, "mean_absolute_difference_as_percent_of_the_mean_size": 15.4, "mean_absolute_difference_in_changes_between_members_as_percent_of_their_mean_size": 411.4}, "one-shot HSE06 against r²SCAN+rVV10": {"on_each_member's_sign": {"agree": 2, "disagree": 0}, "on_each_pair's_order": {"agree": 0, "disagree": 1}, "mean_difference": 6.85, "mean_absolute_difference_as_percent_of_the_mean_size": 5.1, "mean_absolute_difference_in_changes_between_members_as_percent_of_their_mean_size": 417.1}, "HSE06 against r²SCAN+rVV10": {"on_each_member's_sign": {"agree": 2, "disagree": 0}, "on_each_pair's_order": {"agree": 0, "disagree": 1}, "mean_difference": 3.05, "mean_absolute_difference_as_percent_of_the_mean_size": 4.9, "mean_absolute_difference_in_changes_between_members_as_percent_of_their_mean_size": 401.9}}}, {"quantity": "the energy of the change from the bare film, against free O2 at 0 K, in eV for each (O added as a peroxide)", "methods_and_checks": ["Single points, in VASP unless another code is named, on r²SCAN+rVV10 structures that the learned potential PET-MAD searched, at 0 K with static nuclei. One-shot HSE06 is HSE06's energy and levels on r²SCAN+rVV10's orbitals, without self-consistency. It hasn't been checked against measurements. A search with twice the effort, from another seed, found a lower form, by over 0.02 J/m², in 3 of 34 films with an ending or moved ions that keep their phase. The largest gain was 0.09 J/m², or 8% of their mean surface energy. The records give the forms so found, but a film with no such start may have missed as much."], "members": [{"member": "1 × (O added as a peroxide) on each face", "note": "A film that we count as having left this phase is 0.49 J/m² lower in r²SCAN+rVV10. Any faces with which it leaves its phase are passed over, so its faces needn't be those that it has at other thicknesses. The bare film that its change counts from is only metastable, 0.64 J/m² over one that has left the phase, in r²SCAN+rVV10.", "r²SCAN+rVV10": -0.253, "r²SCAN": -0.133, "PBEsol": -0.269, "LDA": -0.583, "one-shot HSE06": 0.026, "HSE06": 0.02}, {"member": "2 × (O added as a peroxide) on each face", "note": "A film that we count as having left this phase is 0.12 J/m² lower in r²SCAN+rVV10. Any faces with which it leaves its phase are passed over, so its faces needn't be those that it has at other thicknesses. The bare film that its change counts from is only metastable, 0.64 J/m² over one that has left the phase, in r²SCAN+rVV10.", "r²SCAN+rVV10": -0.174, "r²SCAN": -0.027, "PBEsol": -0.161, "LDA": -0.534, "one-shot HSE06": 0.163, "HSE06": 0.153}], "agreement": {"margin": 0.03, "all methods": {"on_each_member's_sign": {"agree": 0, "disagree": 1, "too_close_to_tell": 1}, "on_each_pair's_order": {"agree": 1, "disagree": 0}}, "r²SCAN against r²SCAN+rVV10": {"on_each_member's_sign": {"agree": 1, "disagree": 0, "too_close_to_tell": 1}, "on_each_pair's_order": {"agree": 1, "disagree": 0}, "mean_difference": 0.134, "mean_absolute_difference_as_percent_of_the_mean_size": 62.5, "mean_absolute_difference_in_changes_between_members_as_percent_of_their_mean_size": 34.2}, "PBEsol against r²SCAN+rVV10": {"on_each_member's_sign": {"agree": 2, "disagree": 0}, "on_each_pair's_order": {"agree": 1, "disagree": 0}, "mean_difference": -0.0015, "mean_absolute_difference_as_percent_of_the_mean_size": 6.8, "mean_absolute_difference_in_changes_between_members_as_percent_of_their_mean_size": 36.7}, "LDA against r²SCAN+rVV10": {"on_each_member's_sign": {"agree": 2, "disagree": 0}, "on_each_pair's_order": {"agree": 1, "disagree": 0}, "mean_difference": -0.345, "mean_absolute_difference_as_percent_of_the_mean_size": 161.6, "mean_absolute_difference_in_changes_between_members_as_percent_of_their_mean_size": 38.0}, "one-shot HSE06 against r²SCAN+rVV10": {"on_each_member's_sign": {"agree": 0, "disagree": 1, "too_close_to_tell": 1}, "on_each_pair's_order": {"agree": 1, "disagree": 0}, "mean_difference": 0.308, "mean_absolute_difference_as_percent_of_the_mean_size": 144.3, "mean_absolute_difference_in_changes_between_members_as_percent_of_their_mean_size": 73.4}, "HSE06 against r²SCAN+rVV10": {"on_each_member's_sign": {"agree": 0, "disagree": 1, "too_close_to_tell": 1}, "on_each_pair's_order": {"agree": 1, "disagree": 0}, "mean_difference": 0.3, "mean_absolute_difference_as_percent_of_the_mean_size": 140.5, "mean_absolute_difference_in_changes_between_members_as_percent_of_their_mean_size": 68.4}}}]}